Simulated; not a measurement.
{"material": "Ag in Co at 900 K", "family": "solutes at the grain boundaries of liners, plugs and other chip metals", "design": {"metal": "Co", "solute": "Ag", "kelvin": 900}, "subject": "A solute's segregation to high-angle grain boundaries of a metal", "method": "The DFT code: r²SCAN with PAW at 420 eV and Gaussian smearing of 0.2 eV, extrapolated to none, with spin where the host is Co, and a starting spin on solutes that may keep one. One solute lies in a crystal of 96 to 128 atoms, or at one of three high-angle boundaries in a periodic bicrystal of 80 to 112. The learned potential PET-OMat (or PET-MAD, for Ti, and for O and F in Co, Mo and W) picks up to four sites at each, and DFT relaxes them. The boundaries' widths, the harmonic vibrations and the thermal expansion come from such a potential. White and Coghlan's isotherm combines the sites. Each energy is corrected, from DFT's stress, for the strain that the cell would release if the grain could swell or the boundary widen. The boundary's stiffness is the potential's.", "check_against_measurements": {"summary": "No usable free energy of one solute was found measured in any of these metals, so the checks are on others. On fourteen pairs in Cu, Ni, Al, Pt and Nb, the change between two solutes was 0.28 eV off, against 0.46 for predicting no change, and on ten in Fe it was 0.55 against 0.35, mostly since P and S were 1.1 and 0.7 eV too strong, with nearly every large change in the right direction. The measured values were about 0.6 of ours, so the error grows with the strength. Four pairs in hcp metals were checked, which is too few for a verdict. Ca and Y in Mg (−0.37 and −0.25 eV) were near the −0.32 and −0.27 that we derived from single boundaries' profiles (Mouhib 2024, whose own value from the peak is about −0.16, and Robson 2016). Co and Cr in Zr were too strong by 1.2 and 0.5 eV, against tracer diffusion's −0.07 and 0 (Corvalán Moya 2007), and the cause is unchecked. In an as-grown Ru film, which needn't be at equilibrium, one impurity that segregates in our calculation wasn't enriched at the boundaries (Wang and co-workers). Nothing checks the deepest site or the added volume, and the clean boundaries' energies, which the reports print, failed a check against hot metals, by threefold in W and Mo.", "properties": {"free energy of segregation to the boundaries": {"bar": "unchecked", "least_change_taken_as_resolved": "0.7 eV"}}, "failed": {"a clean boundary's energy": "an error in a change of 0.60 in the logarithm, against a bar of 0.30 and 0.50 for predicting no change"}}, "limits": "Three ordered boundaries stand for a polycrystal's. The sites fill independently, so solutes neither attract nor repel one another, beyond their own images 5 to 10 Å away. Whether the solute would dissolve or precipitate isn't tested. A site is set aside if the boundary rebuilds around it and stays so without the solute. In the small cell one grain can slide about 1 Å towards a solute. Such sites are kept, and their number is rough. A solute with no preference comes out near −0.05 eV, since the sites that are counted can make several monolayers. The boundaries in Ti, hcp Co and Au include twins or other boundaries of low energy, since some that are more general rebuild in the potential. r²SCAN in the DFT code gives hcp Co a fault of −75 mJ/m², against a measured 27 (Korner 1983), and magnetises Pd, which is held nonmagnetic here. The causes are unchecked. A solute with spin starts from one state in each cell, and no lower one is sought. In test cells of non-magnetic metals, of which only Cu's had a grain boundary, other starts lowered none by more than 0.13 eV, except Co in Au (0.7 eV). At the twist boundaries of Ti and hcp Co, the k-mesh lacks some of the cell's symmetry along its long axis, which the DFT code may warn of. The effect wasn't measured.", "values": [{"property": "volume that one dissolved atom adds", "value": 6.202, "unit": "Å³"}, {"property": "free energy of segregation to the boundaries", "value": -0.722, "unit": "eV"}, {"property": "segregation energy at the deepest site that was calculated", "value": -1.227, "unit": "eV"}], "free_energy_of_segregation_eV_by_kelvin": {"400": -0.756, "500": -0.754, "600": -0.748, "700": -0.74, "800": -0.731, "900": -0.722}, "report": "Co is fcc here, with a = 3.514 Å and a bulk modulus of 210 GPa, and is ferromagnetic, with 1.95 µB an atom.\nIn the grain, Ag (in place of one Co, 12 neighbours at 2.56 Å and the next at 3.50) changes the volume by +6.20 Å³, or +57% of one Co atom's. The learned potential PET-OMat relaxed that cell, and r²SCAN relaxed it further.\nThe energy to move one Ag from the grain to each site, without vibrations, so that a negative one attracts it. The learned potential PET-OMat picked and first relaxed these sites, and r²SCAN in the DFT code relaxed them further wherever its forces asked for that. A site's number names a place in that clean boundary, and is the same for every solute in this metal. Its count can take in other sites that are nearly alike.\n  Σ5(210) tilt, clean 1.48 J/m² at 0 K:\n    -1.00 eV, counted as 7.2 sites/nm² (in place of one Co, 0.0 Å from site 3, 12 neighbours at 2.63–2.67 Å and the next at 3.48)\n    -0.67 eV, counted as 14.5 sites/nm² (in place of one Co, 0.3 Å from site 2, 12 neighbours at 2.52–3.01 Å and the next at 3.24)\n  Σ5(310) tilt, clean 1.42 J/m² at 0 K:\n    -1.23 eV, counted as 5.1 sites/nm² (in place of one Co, 0.0 Å from site 2, 14 neighbours at 2.61–2.81 Å and the next at 3.51)\n  Σ5(100) twist, clean 1.22 J/m² at 0 K:\n    -0.78 eV, counted as 6.5 sites/nm² (in place of one Co, with the grains slid, 12 neighbours at 2.61–2.65 Å and the next at 3.42)\nTo the three boundaries together, at 900 K and a quarter of a monolayer, the free energy of segregation is -0.72 eV. It would be -0.78 without the vibrations and thermal expansion, which are the learned potential's, on the structures that it relaxed.", "cells": [{"cell": "clean grain", "dft_version": "0.2.0", "k_mesh": [6, 6, 6], "energy_eV": -554207.6411889852, "stress_GPa": [[0.1289, 0.0, -0.0], [0.0, 0.1289, 0.0], [-0.0, 0.0, 0.1289]], "total_site_moment_bohr_magnetons": 210.28, "start_made_by": "the ideal lattice", "start_angstrom": {"symbols": ["Co", "Co", "Co", "Co", "Co", "Co", "Co", "Co", "Co", "Co", "Co", "Co", "Co", "Co", "Co", "Co", "Co", "Co", "Co", "Co", "Co", "Co", "Co", "Co", "Co", "Co", "Co", "Co", "Co", "Co", "Co", "Co", "Co", "Co", "Co", "Co", "Co", "Co", "Co", "Co", "Co", "Co", "Co", "Co", "Co", "Co", "Co", "Co", "Co", "Co", "Co", "Co", "Co", "Co", "Co", "Co", "Co", "Co", "Co", "Co", "Co", "Co", "Co", "Co", "Co", "Co", "Co", "Co", "Co", "Co", "Co", "Co", "Co", "Co", "Co", "Co", "Co", "Co", "Co", "Co", "Co", "Co", "Co", "Co", "Co", "Co", "Co", "Co", "Co", "Co", "Co", "Co", "Co", "Co", "Co", "Co", "Co", "Co", "Co", "Co", "Co", "Co", "Co", "Co", "Co", "Co", "Co", "Co"], "cell": [[10.5414, 0.0, 0.0], [0.0, 10.5414, 0.0], [0.0, 0.0, 10.5414]], "positions": [[0.0, 0.0, 0.0], [0.0, 1.7569, 1.7569], [1.7569, 0.0, 1.7569], [1.7569, 1.7569, 0.0], [0.0, 0.0, 3.5138], [0.0, 1.7569, 5.2707], [1.7569, 0.0, 5.2707], [1.7569, 1.7569, 3.5138], [0.0, 0.0, 7.0276], [0.0, 1.7569, 8.7845], [1.7569, 0.0, 8.7845], [1.7569, 1.7569, 7.0276], [0.0, 3.5138, 0.0], [0.0, 5.2707, 1.7569], [1.7569, 3.5138, 1.7569], [1.7569, 5.2707, 0.0], [0.0, 3.5138, 3.5138], [0.0, 5.2707, 5.2707], [1.7569, 3.5138, 5.2707], [1.7569, 5.2707, 3.5138], [0.0, 3.5138, 7.0276], [0.0, 5.2707, 8.7845], [1.7569, 3.5138, 8.7845], [1.7569, 5.2707, 7.0276], [0.0, 7.0276, 0.0], [0.0, 8.7845, 1.7569], [1.7569, 7.0276, 1.7569], [1.7569, 8.7845, 0.0], [0.0, 7.0276, 3.5138], [0.0, 8.7845, 5.2707], [1.7569, 7.0276, 5.2707], [1.7569, 8.7845, 3.5138], [0.0, 7.0276, 7.0276], [0.0, 8.7845, 8.7845], [1.7569, 7.0276, 8.7845], [1.7569, 8.7845, 7.0276], [3.5138, 0.0, 0.0], [3.5138, 1.7569, 1.7569], [5.2707, 0.0, 1.7569], [5.2707, 1.7569, 0.0], [3.5138, 0.0, 3.5138], [3.5138, 1.7569, 5.2707], [5.2707, 0.0, 5.2707], [5.2707, 1.7569, 3.5138], [3.5138, 0.0, 7.0276], [3.5138, 1.7569, 8.7845], [5.2707, 0.0, 8.7845], [5.2707, 1.7569, 7.0276], [3.5138, 3.5138, 0.0], [3.5138, 5.2707, 1.7569], [5.2707, 3.5138, 1.7569], [5.2707, 5.2707, 0.0], [3.5138, 3.5138, 3.5138], [3.5138, 5.2707, 5.2707], [5.2707, 3.5138, 5.2707], [5.2707, 5.2707, 3.5138], [3.5138, 3.5138, 7.0276], [3.5138, 5.2707, 8.7845], [5.2707, 3.5138, 8.7845], [5.2707, 5.2707, 7.0276], [3.5138, 7.0276, 0.0], [3.5138, 8.7845, 1.7569], [5.2707, 7.0276, 1.7569], [5.2707, 8.7845, 0.0], [3.5138, 7.0276, 3.5138], [3.5138, 8.7845, 5.2707], [5.2707, 7.0276, 5.2707], [5.2707, 8.7845, 3.5138], [3.5138, 7.0276, 7.0276], [3.5138, 8.7845, 8.7845], [5.2707, 7.0276, 8.7845], [5.2707, 8.7845, 7.0276], [7.0276, 0.0, 0.0], [7.0276, 1.7569, 1.7569], [8.7845, 0.0, 1.7569], [8.7845, 1.7569, 0.0], [7.0276, 0.0, 3.5138], [7.0276, 1.7569, 5.2707], [8.7845, 0.0, 5.2707], [8.7845, 1.7569, 3.5138], [7.0276, 0.0, 7.0276], [7.0276, 1.7569, 8.7845], [8.7845, 0.0, 8.7845], [8.7845, 1.7569, 7.0276], [7.0276, 3.5138, 0.0], [7.0276, 5.2707, 1.7569], [8.7845, 3.5138, 1.7569], [8.7845, 5.2707, 0.0], [7.0276, 3.5138, 3.5138], [7.0276, 5.2707, 5.2707], [8.7845, 3.5138, 5.2707], [8.7845, 5.2707, 3.5138], [7.0276, 3.5138, 7.0276], [7.0276, 5.2707, 8.7845], [8.7845, 3.5138, 8.7845], [8.7845, 5.2707, 7.0276], [7.0276, 7.0276, 0.0], [7.0276, 8.7845, 1.7569], [8.7845, 7.0276, 1.7569], [8.7845, 8.7845, 0.0], [7.0276, 7.0276, 3.5138], [7.0276, 8.7845, 5.2707], [8.7845, 7.0276, 5.2707], [8.7845, 8.7845, 3.5138], [7.0276, 7.0276, 7.0276], [7.0276, 8.7845, 8.7845], [8.7845, 7.0276, 8.7845], [8.7845, 8.7845, 7.0276]]}, "relaxed_by_dft_angstrom": {"symbols": ["Co", "Co", "Co", "Co", "Co", "Co", "Co", "Co", "Co", "Co", "Co", "Co", "Co", "Co", "Co", "Co", "Co", "Co", "Co", "Co", "Co", "Co", "Co", "Co", "Co", "Co", "Co", "Co", "Co", "Co", "Co", "Co", "Co", "Co", "Co", "Co", "Co", "Co", "Co", "Co", "Co", "Co", "Co", "Co", "Co", "Co", "Co", "Co", "Co", "Co", "Co", "Co", "Co", "Co", "Co", "Co", "Co", "Co", "Co", "Co", "Co", "Co", "Co", "Co", "Co", "Co", "Co", "Co", "Co", "Co", "Co", "Co", "Co", "Co", "Co", "Co", "Co", "Co", "Co", "Co", "Co", "Co", "Co", "Co", "Co", "Co", "Co", "Co", "Co", "Co", "Co", "Co", "Co", "Co", "Co", "Co", "Co", "Co", "Co", "Co", "Co", "Co", "Co", "Co", "Co", "Co", "Co", "Co"], "cell": [[10.5414, 0.0, 0.0], [0.0, 10.5414, 0.0], [0.0, 0.0, 10.5414]], "positions": [[0.0, 0.0, 0.0], [0.0, 1.7569, 1.7569], [1.7569, 0.0, 1.7569], [1.7569, 1.7569, 0.0], [0.0, 0.0, 3.5138], [0.0, 1.7569, 5.2707], [1.7569, 0.0, 5.2707], [1.7569, 1.7569, 3.5138], [0.0, 0.0, 7.0276], [0.0, 1.7569, 8.7845], [1.7569, 0.0, 8.7845], [1.7569, 1.7569, 7.0276], [0.0, 3.5138, 0.0], [0.0, 5.2707, 1.7569], [1.7569, 3.5138, 1.7569], [1.7569, 5.2707, 0.0], [0.0, 3.5138, 3.5138], [0.0, 5.2707, 5.2707], [1.7569, 3.5138, 5.2707], [1.7569, 5.2707, 3.5138], [0.0, 3.5138, 7.0276], [0.0, 5.2707, 8.7845], [1.7569, 3.5138, 8.7845], [1.7569, 5.2707, 7.0276], [0.0, 7.0276, 0.0], [0.0, 8.7845, 1.7569], [1.7569, 7.0276, 1.7569], [1.7569, 8.7845, 0.0], [0.0, 7.0276, 3.5138], [0.0, 8.7845, 5.2707], [1.7569, 7.0276, 5.2707], [1.7569, 8.7845, 3.5138], [0.0, 7.0276, 7.0276], [0.0, 8.7845, 8.7845], [1.7569, 7.0276, 8.7845], [1.7569, 8.7845, 7.0276], [3.5138, 0.0, 0.0], [3.5138, 1.7569, 1.7569], [5.2707, 0.0, 1.7569], [5.2707, 1.7569, 0.0], [3.5138, 0.0, 3.5138], [3.5138, 1.7569, 5.2707], [5.2707, 0.0, 5.2707], [5.2707, 1.7569, 3.5138], [3.5138, 0.0, 7.0276], [3.5138, 1.7569, 8.7845], [5.2707, 0.0, 8.7845], [5.2707, 1.7569, 7.0276], [3.5138, 3.5138, 0.0], [3.5138, 5.2707, 1.7569], [5.2707, 3.5138, 1.7569], [5.2707, 5.2707, 0.0], [3.5138, 3.5138, 3.5138], [3.5138, 5.2707, 5.2707], [5.2707, 3.5138, 5.2707], [5.2707, 5.2707, 3.5138], [3.5138, 3.5138, 7.0276], [3.5138, 5.2707, 8.7845], [5.2707, 3.5138, 8.7845], [5.2707, 5.2707, 7.0276], [3.5138, 7.0276, 0.0], [3.5138, 8.7845, 1.7569], [5.2707, 7.0276, 1.7569], [5.2707, 8.7845, 0.0], [3.5138, 7.0276, 3.5138], [3.5138, 8.7845, 5.2707], [5.2707, 7.0276, 5.2707], [5.2707, 8.7845, 3.5138], [3.5138, 7.0276, 7.0276], [3.5138, 8.7845, 8.7845], [5.2707, 7.0276, 8.7845], [5.2707, 8.7845, 7.0276], [7.0276, 0.0, 0.0], [7.0276, 1.7569, 1.7569], [8.7845, 0.0, 1.7569], [8.7845, 1.7569, 0.0], [7.0276, 0.0, 3.5138], [7.0276, 1.7569, 5.2707], [8.7845, 0.0, 5.2707], [8.7845, 1.7569, 3.5138], [7.0276, 0.0, 7.0276], [7.0276, 1.7569, 8.7845], [8.7845, 0.0, 8.7845], [8.7845, 1.7569, 7.0276], [7.0276, 3.5138, 0.0], [7.0276, 5.2707, 1.7569], [8.7845, 3.5138, 1.7569], [8.7845, 5.2707, 0.0], [7.0276, 3.5138, 3.5138], [7.0276, 5.2707, 5.2707], [8.7845, 3.5138, 5.2707], [8.7845, 5.2707, 3.5138], [7.0276, 3.5138, 7.0276], [7.0276, 5.2707, 8.7845], [8.7845, 3.5138, 8.7845], [8.7845, 5.2707, 7.0276], [7.0276, 7.0276, 0.0], [7.0276, 8.7845, 1.7569], [8.7845, 7.0276, 1.7569], [8.7845, 8.7845, 0.0], [7.0276, 7.0276, 3.5138], [7.0276, 8.7845, 5.2707], [8.7845, 7.0276, 5.2707], [8.7845, 8.7845, 3.5138], [7.0276, 7.0276, 7.0276], [7.0276, 8.7845, 8.7845], [8.7845, 7.0276, 8.7845], [8.7845, 8.7845, 7.0276]]}}, {"cell": "grain with one Ag", "site": "in place of one Co, 12 neighbours at 2.56 Å and the next at 3.50", "energy_from_the_grain_eV": 0.0, "dft_version": "0.2.0", "k_mesh": [6, 6, 6], "energy_eV": -556678.3074973779, "stress_GPa": [[-0.9825, 0.0, 0.0], [0.0, -0.9825, -0.0], [0.0, -0.0, -0.9825]], "total_site_moment_bohr_magnetons": 208.13, "start_made_by": "relaxation in the learned potential PET-OMat", "start_angstrom": {"symbols": ["Ag", "Co", "Co", "Co", "Co", "Co", "Co", "Co", "Co", "Co", "Co", "Co", "Co", "Co", "Co", "Co", "Co", "Co", "Co", "Co", "Co", "Co", "Co", "Co", "Co", "Co", "Co", "Co", "Co", "Co", "Co", "Co", "Co", "Co", "Co", "Co", "Co", "Co", "Co", "Co", "Co", "Co", "Co", "Co", "Co", "Co", "Co", "Co", "Co", "Co", "Co", "Co", "Co", "Co", "Co", "Co", "Co", "Co", "Co", "Co", "Co", "Co", "Co", "Co", "Co", "Co", "Co", "Co", "Co", "Co", "Co", "Co", "Co", "Co", "Co", "Co", "Co", "Co", "Co", "Co", "Co", "Co", "Co", "Co", "Co", "Co", "Co", "Co", "Co", "Co", "Co", "Co", "Co", "Co", "Co", "Co", "Co", "Co", "Co", "Co", "Co", "Co", "Co", "Co", "Co", "Co", "Co", "Co"], "cell": [[10.5414, 0.0, 0.0], [0.0, 10.5414, 0.0], [0.0, 0.0, 10.5414]], "positions": [[0.001141, 0.002503, 0.005775], [0.001141, 1.823743, 1.827015], [1.822382, 0.002503, 1.827015], [1.822382, 1.823743, 0.005775], [0.001141, 0.002503, 3.509385], [0.001141, 1.757344, 5.276475], [1.755982, 0.002503, 5.276475], [1.765953, 1.767314, 3.530205], [0.001141, 0.002503, 7.043565], [0.001141, 1.823743, 8.725935], [1.822382, 0.002503, 8.725935], [1.765953, 1.767314, 7.022745], [0.001141, 3.506113, 0.005775], [0.001141, 5.273203, 1.760616], [1.765953, 3.526933, 1.770586], [1.755982, 5.273203, 0.005775], [0.001141, 3.526575, 3.529847], [0.001141, 5.273203, 5.276475], [1.761503, 3.521908, 5.276475], [1.761503, 5.273203, 3.52518], [0.001141, 3.526575, 7.023103], [0.001141, 5.273203, 8.792334], [1.765953, 3.526933, 8.782364], [1.761503, 5.273203, 7.02777], [0.001141, 7.040293, 0.005775], [0.001141, 8.722663, 1.827015], [1.765953, 7.019473, 1.770586], [1.822382, 8.722663, 0.005775], [0.001141, 7.019831, 3.529847], [0.001141, 8.789063, 5.276475], [1.761503, 7.024499, 5.276475], [1.765953, 8.779092, 3.530205], [0.001141, 7.019831, 7.023103], [0.001141, 8.722663, 8.725935], [1.765953, 7.019473, 8.782364], [1.765953, 8.779092, 7.022745], [3.504751, 0.002503, 0.005775], [3.525571, 1.767314, 1.770586], [5.271841, 0.002503, 1.760616], [5.271841, 1.757344, 0.005775], [3.525213, 0.002503, 3.529847], [3.520546, 1.762865, 5.276475], [5.271841, 0.002503, 5.276475], [5.271841, 1.762865, 3.52518], [3.525213, 0.002503, 7.023103], [3.525571, 1.767314, 8.782364], [5.271841, 0.002503, 8.792334], [5.271841, 1.762865, 7.02777], [3.525213, 3.526575, 0.005775], [3.520546, 5.273203, 1.766137], [5.271841, 3.521908, 1.766137], [5.271841, 5.273203, 0.005775], [3.519262, 3.520623, 3.523895], [3.517229, 5.273203, 5.276475], [5.271841, 3.51859, 5.276475], [5.271841, 5.273203, 3.521862], [3.519262, 3.520623, 7.029055], [3.520546, 5.273203, 8.786813], [5.271841, 3.521908, 8.786813], [5.271841, 5.273203, 7.031088], [3.525213, 7.019831, 0.005775], [3.525571, 8.779092, 1.770586], [5.271841, 7.024499, 1.766137], [5.271841, 8.789063, 0.005775], [3.519262, 7.025783, 3.523895], [3.520546, 8.783541, 5.276475], [5.271841, 7.027816, 5.276475], [5.271841, 8.783541, 3.52518], [3.519262, 7.025783, 7.029055], [3.525571, 8.779092, 8.782364], [5.271841, 7.024499, 8.786813], [5.271841, 8.783541, 7.02777], [7.038932, 0.002503, 0.005775], [7.018111, 1.767314, 1.770586], [8.721301, 0.002503, 1.827015], [8.721301, 1.823743, 0.005775], [7.018469, 0.002503, 3.529847], [7.023137, 1.762865, 5.276475], [8.787701, 0.002503, 5.276475], [8.77773, 1.767314, 3.530205], [7.018469, 0.002503, 7.023103], [7.018111, 1.767314, 8.782364], [8.721301, 0.002503, 8.725935], [8.77773, 1.767314, 7.022745], [7.018469, 3.526575, 0.005775], [7.023137, 5.273203, 1.766137], [8.77773, 3.526933, 1.770586], [8.787701, 5.273203, 0.005775], [7.024421, 3.520623, 3.523895], [7.026454, 5.273203, 5.276475], [8.78218, 3.521908, 5.276475], [8.78218, 5.273203, 3.52518], [7.024421, 3.520623, 7.029055], [7.023137, 5.273203, 8.786813], [8.77773, 3.526933, 8.782364], [8.78218, 5.273203, 7.02777], [7.018469, 7.019831, 0.005775], [7.018111, 8.779092, 1.770586], [8.77773, 7.019473, 1.770586], [8.721301, 8.722663, 0.005775], [7.024421, 7.025783, 3.523895], [7.023137, 8.783541, 5.276475], [8.78218, 7.024499, 5.276475], [8.77773, 8.779092, 3.530205], [7.024421, 7.025783, 7.029055], [7.018111, 8.779092, 8.782364], [8.77773, 7.019473, 8.782364], [8.77773, 8.779092, 7.022745]]}, "relaxed_by_dft_angstrom": {"symbols": ["Ag", "Co", "Co", "Co", "Co", "Co", "Co", "Co", "Co", "Co", "Co", "Co", "Co", "Co", "Co", "Co", "Co", "Co", "Co", "Co", "Co", "Co", "Co", "Co", "Co", "Co", "Co", "Co", "Co", "Co", "Co", "Co", "Co", "Co", "Co", "Co", "Co", "Co", "Co", "Co", "Co", "Co", "Co", "Co", "Co", "Co", "Co", "Co", "Co", "Co", "Co", "Co", "Co", "Co", "Co", "Co", "Co", "Co", "Co", "Co", "Co", "Co", "Co", "Co", "Co", "Co", "Co", "Co", "Co", "Co", "Co", "Co", "Co", "Co", "Co", "Co", "Co", "Co", "Co", "Co", "Co", "Co", "Co", "Co", "Co", "Co", "Co", "Co", "Co", "Co", "Co", "Co", "Co", "Co", "Co", "Co", "Co", "Co", "Co", "Co", "Co", "Co", "Co", "Co", "Co", "Co", "Co", "Co"], "cell": [[10.5414, 0.0, 0.0], [0.0, 10.5414, 0.0], [0.0, 0.0, 10.5414]], "positions": [[0.001141, 0.002503, 0.005775], [0.001141, 1.813874, 1.817146], [1.812512, 0.002503, 1.817146], [1.812512, 1.813874, 0.005775], [0.001141, 0.002503, 3.510444], [0.001141, 1.758469, 5.276475], [1.757107, 0.002503, 5.276475], [1.767301, 1.768663, 3.530384], [0.001141, 0.002503, 7.042506], [0.001141, 1.813874, 8.735804], [1.812512, 0.002503, 8.735804], [1.767301, 1.768663, 7.022566], [0.001141, 3.507172, 0.005775], [0.001141, 5.273203, 1.761741], [1.767301, 3.527112, 1.771935], [1.757107, 5.273203, 0.005775], [0.001141, 3.526398, 3.52967], [0.001141, 5.273203, 5.276475], [1.761764, 3.521141, 5.276475], [1.761764, 5.273203, 3.524413], [0.001141, 3.526398, 7.02328], [0.001141, 5.273203, 8.791209], [1.767301, 3.527112, 8.781015], [1.761764, 5.273203, 7.028537], [0.001141, 7.039234, 0.005775], [0.001141, 8.732532, 1.817146], [1.767301, 7.019295, 1.771935], [1.812512, 8.732532, 0.005775], [0.001141, 7.020008, 3.52967], [0.001141, 8.787937, 5.276475], [1.761764, 7.025265, 5.276475], [1.767301, 8.777743, 3.530384], [0.001141, 7.020008, 7.02328], [0.001141, 8.732532, 8.735804], [1.767301, 7.019295, 8.781015], [1.767301, 8.777743, 7.022566], [3.50581, 0.002503, 0.005775], [3.52575, 1.768663, 1.771935], [5.271841, 0.002503, 1.761741], [5.271841, 1.758469, 0.005775], [3.525036, 0.002503, 3.52967], [3.519779, 1.763126, 5.276475], [5.271841, 0.002503, 5.276475], [5.271841, 1.763126, 3.524413], [3.525036, 0.002503, 7.02328], [3.52575, 1.768663, 8.781015], [5.271841, 0.002503, 8.791209], [5.271841, 1.763126, 7.028537], [3.525036, 3.526398, 0.005775], [3.519779, 5.273203, 1.766398], [5.271841, 3.521141, 1.766398], [5.271841, 5.273203, 0.005775], [3.518959, 3.520321, 3.523593], [3.517919, 5.273203, 5.276475], [5.271841, 3.519281, 5.276475], [5.271841, 5.273203, 3.522553], [3.518959, 3.520321, 7.029357], [3.519779, 5.273203, 8.786552], [5.271841, 3.521141, 8.786552], [5.271841, 5.273203, 7.030397], [3.525036, 7.020008, 0.005775], [3.52575, 8.777743, 1.771935], [5.271841, 7.025265, 1.766398], [5.271841, 8.787937, 0.005775], [3.518959, 7.026085, 3.523593], [3.519779, 8.78328, 5.276475], [5.271841, 7.027125, 5.276475], [5.271841, 8.78328, 3.524413], [3.518959, 7.026085, 7.029357], [3.52575, 8.777743, 8.781015], [5.271841, 7.025265, 8.786552], [5.271841, 8.78328, 7.028537], [7.037872, 0.002503, 0.005775], [7.017933, 1.768663, 1.771935], [8.731171, 0.002503, 1.817146], [8.731171, 1.813874, 0.005775], [7.018646, 0.002503, 3.52967], [7.023903, 1.763126, 5.276475], [8.786576, 0.002503, 5.276475], [8.776381, 1.768663, 3.530384], [7.018646, 0.002503, 7.02328], [7.017933, 1.768663, 8.781015], [8.731171, 0.002503, 8.735804], [8.776381, 1.768663, 7.022566], [7.018646, 3.526398, 0.005775], [7.023903, 5.273203, 1.766398], [8.776381, 3.527112, 1.771935], [8.786576, 5.273203, 0.005775], [7.024723, 3.520321, 3.523593], [7.025763, 5.273203, 5.276475], [8.781918, 3.521141, 5.276475], [8.781918, 5.273203, 3.524413], [7.024723, 3.520321, 7.029357], [7.023903, 5.273203, 8.786552], [8.776381, 3.527112, 8.781015], [8.781918, 5.273203, 7.028537], [7.018646, 7.020008, 0.005775], [7.017933, 8.777743, 1.771935], [8.776381, 7.019295, 1.771935], [8.731171, 8.732532, 0.005775], [7.024723, 7.026085, 3.523593], [7.023903, 8.78328, 5.276475], [8.781918, 7.025265, 5.276475], [8.776381, 8.777743, 3.530384], [7.024723, 7.026085, 7.029357], [7.017933, 8.777743, 8.781015], [8.776381, 7.019295, 8.781015], [8.776381, 8.777743, 7.022566]]}}, {"cell": "clean Σ5(210) tilt boundary", "dft_version": "0.2.0", "k_mesh": [5, 4, 2], "energy_eV": -451566.4246210194, "stress_GPa": [[1.6314, -0.0106, 0.0351], [-0.0106, 3.216, 0.0229], [0.0351, 0.0229, 0.1059]], "total_site_moment_bohr_magnetons": 171.86, "start_made_by": "relaxation in the learned potential PET-OMat", "start_angstrom": {"symbols": ["Co", "Co", "Co", "Co", "Co", "Co", "Co", "Co", "Co", "Co", "Co", "Co", "Co", "Co", "Co", "Co", "Co", "Co", "Co", "Co", "Co", "Co", "Co", "Co", "Co", "Co", "Co", "Co", "Co", "Co", "Co", "Co", "Co", "Co", "Co", "Co", "Co", "Co", "Co", "Co", "Co", "Co", "Co", "Co", "Co", "Co", "Co", "Co", "Co", "Co", "Co", "Co", "Co", "Co", "Co", "Co", "Co", "Co", "Co", "Co", "Co", "Co", "Co", "Co", "Co", "Co", "Co", "Co", "Co", "Co", "Co", "Co", "Co", "Co", "Co", "Co", "Co", "Co", "Co", "Co", "Co", "Co", "Co", "Co", "Co", "Co", "Co", "Co"], "cell": [[7.0276, 0.0, 0.0], [0.0, 7.857096, -0.0], [-1.7569, -0.78571, 17.805987]], "positions": [[1.753147, 3.133728, 14.070207], [3.510207, 4.693011, 14.590036], [1.753363, 6.259583, 15.442981], [1.753302, 3.944539, 16.295298], [3.510115, 5.486709, 17.005949], [5.267083, -0.78548, 17.817278], [1.753352, 1.585137, 0.82262], [3.510165, 3.127307, 1.533271], [3.510104, 0.812263, 2.385587], [1.75326, 2.378835, 3.238532], [3.510319, 3.938118, 3.758361], [1.752694, 5.520577, 12.975297], [1.753119, 3.137698, 11.877654], [3.509909, 4.696283, 11.354159], [3.509965, 2.325697, 10.513047], [1.753144, 3.947771, 9.649158], [1.753283, 1.571649, 8.914284], [3.510322, 3.124075, 8.17941], [1.753502, 4.74615, 7.315522], [1.753558, 2.375563, 6.474409], [3.510348, 3.934149, 5.950914], [3.510773, 1.551269, 4.853271], [3.510047, 7.062276, 14.070207], [5.267107, 0.764463, 14.590036], [3.510263, 2.331036, 15.442981], [3.510202, 0.015991, 16.295298], [5.267015, 1.558161, 17.005949], [-0.003617, 3.143068, 17.817278], [3.510252, 5.513685, 0.82262], [5.267065, 7.055855, 1.533271], [5.267004, 4.740811, 2.385587], [3.51016, 6.307383, 3.238532], [5.267219, 0.00957, 3.758361], [3.509594, 1.59203, 12.975297], [3.510019, 7.066245, 11.877654], [5.266809, 0.767735, 11.354159], [5.266865, 6.254244, 10.513047], [3.510044, 0.019223, 9.649158], [3.510183, 5.500197, 8.914284], [5.267222, 7.052623, 8.17941], [3.510402, 0.817602, 7.315522], [3.510458, 6.304111, 6.474409], [5.267248, 0.005601, 5.950914], [5.267673, 5.479817, 4.853271], [5.266947, 3.133728, 14.070207], [-0.003593, 4.693011, 14.590036], [5.267163, 6.259583, 15.442981], [5.267102, 3.944539, 16.295298], [-0.003685, 5.486709, 17.005949], [1.753283, -0.78548, 17.817278], [5.267152, 1.585137, 0.82262], [-0.003635, 3.127307, 1.533271], [-0.003696, 0.812263, 2.385587], [5.26706, 2.378835, 3.238532], [-0.003481, 3.938118, 3.758361], [5.266494, 5.520577, 12.975297], [5.266919, 3.137698, 11.877654], [-0.003891, 4.696283, 11.354159], [-0.003835, 2.325697, 10.513047], [5.266944, 3.947771, 9.649158], [5.267083, 1.571649, 8.914284], [-0.003478, 3.124075, 8.17941], [5.267302, 4.74615, 7.315522], [5.267358, 2.375563, 6.474409], [-0.003452, 3.934149, 5.950914], [-0.003027, 1.551269, 4.853271], [-0.003753, 7.062276, 14.070207], [1.753307, 0.764463, 14.590036], [-0.003537, 2.331036, 15.442981], [-0.003598, 0.015991, 16.295298], [1.753215, 1.558161, 17.005949], [3.510183, 3.143068, 17.817278], [-0.003548, 5.513685, 0.82262], [1.753265, 7.055855, 1.533271], [1.753204, 4.740811, 2.385587], [-0.00364, 6.307383, 3.238532], [1.753419, 0.00957, 3.758361], [-0.004206, 1.59203, 12.975297], [-0.003781, 7.066245, 11.877654], [1.753009, 0.767735, 11.354159], [1.753065, 6.254244, 10.513047], [-0.003756, 0.019223, 9.649158], [-0.003617, 5.500197, 8.914284], [1.753422, 7.052623, 8.17941], [-0.003398, 0.817602, 7.315522], [-0.003342, 6.304111, 6.474409], [1.753448, 0.005601, 5.950914], [1.753873, 5.479817, 4.853271]]}, "relaxed_by_dft_angstrom": {"symbols": ["Co", "Co", "Co", "Co", "Co", "Co", "Co", "Co", "Co", "Co", "Co", "Co", "Co", "Co", "Co", "Co", "Co", "Co", "Co", "Co", "Co", "Co", "Co", "Co", "Co", "Co", "Co", "Co", "Co", "Co", "Co", "Co", "Co", "Co", "Co", "Co", "Co", "Co", "Co", "Co", "Co", "Co", "Co", "Co", "Co", "Co", "Co", "Co", "Co", "Co", "Co", "Co", "Co", "Co", "Co", "Co", "Co", "Co", "Co", "Co", "Co", "Co", "Co", "Co", "Co", "Co", "Co", "Co", "Co", "Co", "Co", "Co", "Co", "Co", "Co", "Co", "Co", "Co", "Co", "Co", "Co", "Co", "Co", "Co", "Co", "Co", "Co", "Co"], "cell": [[7.0276, 0.0, 0.0], [0.0, 7.857096, 0.0], [-1.7569, -0.78571, 17.805987]], "positions": [[1.753403, 3.126752, 14.063715], [3.510309, 4.68473, 14.605615], [1.753304, 6.254845, 15.459917], [1.75337, 3.94184, 16.287407], [3.510266, 5.491234, 17.007361], [5.267083, -0.78548, 17.817278], [1.753201, 1.580612, 0.821207], [3.510097, 3.130007, 1.541161], [3.510163, 0.817001, 2.368651], [1.753158, 2.387116, 3.222953], [3.510063, 3.945094, 3.764853], [1.753025, 5.52484, 12.976732], [1.752983, 3.131037, 11.879602], [3.509924, 4.687573, 11.351225], [3.509956, 2.321942, 10.498071], [1.753191, 3.946679, 9.653115], [1.753283, 1.571649, 8.914284], [3.510276, 3.125167, 8.175454], [1.753511, 4.749904, 7.330497], [1.753543, 2.384273, 6.477343], [3.510484, 3.940809, 5.948966], [3.510442, 1.547006, 4.851836], [3.510303, 7.0553, 14.063715], [5.267209, 0.756182, 14.605615], [3.510204, 2.326297, 15.459917], [3.51027, 0.013292, 16.287407], [5.267166, 1.562686, 17.007361], [-0.003617, 3.143068, 17.817278], [3.510101, 5.50916, 0.821207], [5.266997, 7.058555, 1.541161], [5.267063, 4.745549, 2.368651], [3.510058, 6.315664, 3.222953], [5.266963, 0.016546, 3.764853], [3.509925, 1.596292, 12.976732], [3.509883, 7.059585, 11.879602], [5.266824, 0.759025, 11.351225], [5.266856, 6.25049, 10.498071], [3.510091, 0.018131, 9.653115], [3.510183, 5.500197, 8.914284], [5.267176, 7.053715, 8.175454], [3.510411, 0.821356, 7.330497], [3.510443, 6.312821, 6.477343], [5.267384, 0.012261, 5.948966], [5.267342, 5.475554, 4.851836], [5.267203, 3.126752, 14.063715], [-0.003491, 4.68473, 14.605615], [5.267104, 6.254845, 15.459917], [5.26717, 3.94184, 16.287407], [-0.003534, 5.491234, 17.007361], [1.753283, -0.78548, 17.817278], [5.267001, 1.580612, 0.821207], [-0.003703, 3.130007, 1.541161], [-0.003637, 0.817001, 2.368651], [5.266958, 2.387116, 3.222953], [-0.003737, 3.945094, 3.764853], [5.266825, 5.52484, 12.976732], [5.266783, 3.131037, 11.879602], [-0.003876, 4.687573, 11.351225], [-0.003844, 2.321942, 10.498071], [5.266991, 3.946679, 9.653115], [5.267083, 1.571649, 8.914284], [-0.003524, 3.125167, 8.175454], [5.267311, 4.749904, 7.330497], [5.267343, 2.384273, 6.477343], [-0.003316, 3.940809, 5.948966], [-0.003358, 1.547006, 4.851836], [-0.003497, 7.0553, 14.063715], [1.753409, 0.756182, 14.605615], [-0.003596, 2.326297, 15.459917], [-0.00353, 0.013292, 16.287407], [1.753366, 1.562686, 17.007361], [3.510183, 3.143068, 17.817278], [-0.003699, 5.50916, 0.821207], [1.753197, 7.058555, 1.541161], [1.753263, 4.745549, 2.368651], [-0.003742, 6.315664, 3.222953], [1.753163, 0.016546, 3.764853], [-0.003875, 1.596292, 12.976732], [-0.003917, 7.059585, 11.879602], [1.753024, 0.759025, 11.351225], [1.753056, 6.25049, 10.498071], [-0.003709, 0.018131, 9.653115], [-0.003617, 5.500197, 8.914284], [1.753376, 7.053715, 8.175454], [-0.003389, 0.821356, 7.330497], [-0.003357, 6.312821, 6.477343], [1.753584, 0.012261, 5.948966], [1.753542, 5.475554, 4.851836]]}}, {"cell": "Σ5(210) tilt boundary with one Ag", "site": "in place of one Co, 0.0 Å from site 3, 12 neighbours at 2.63–2.67 Å and the next at 3.48", "energy_from_the_grain_eV": -1.001, "dft_version": "0.2.0", "k_mesh": [5, 4, 2], "energy_eV": -454038.08641324117, "stress_GPa": [[0.4136, -0.0108, 0.0354], [-0.0108, 2.1645, -0.0073], [0.0354, -0.0073, -1.3855]], "total_site_moment_bohr_magnetons": 169.68, "start_made_by": "relaxation in the learned potential PET-OMat", "start_angstrom": {"symbols": ["Co", "Co", "Co", "Co", "Co", "Co", "Co", "Co", "Co", "Co", "Co", "Co", "Co", "Co", "Co", "Co", "Co", "Co", "Co", "Co", "Co", "Co", "Co", "Co", "Co", "Co", "Co", "Co", "Co", "Co", "Co", "Co", "Co", "Co", "Co", "Co", "Co", "Co", "Co", "Co", "Co", "Co", "Co", "Co", "Co", "Co", "Co", "Co", "Co", "Co", "Co", "Co", "Co", "Co", "Co", "Co", "Co", "Co", "Co", "Co", "Co", "Co", "Co", "Co", "Co", "Co", "Co", "Co", "Co", "Co", "Co", "Co", "Co", "Co", "Co", "Co", "Co", "Ag", "Co", "Co", "Co", "Co", "Co", "Co", "Co", "Co", "Co", "Co"], "cell": [[7.0276, 0.0, 0.0], [0.0, 7.857096, 0.0], [-1.7569, -0.78571, 17.805987]], "positions": [[1.810119, 3.153009, 14.088588], [3.510013, 4.698825, 14.666377], [1.753615, 6.246862, 15.487741], [1.751901, 3.940864, 16.325718], [3.510037, 5.488131, 17.043252], [5.274899, -0.791528, 17.842434], [1.752967, 1.579807, 0.841676], [3.509535, 3.133111, 1.569152], [3.50921, 0.823554, 2.382233], [1.752916, 2.395888, 3.241437], [3.510666, 3.956944, 3.773843], [1.774773, 5.513685, 12.981265], [1.808291, 3.158409, 11.86833], [3.509382, 4.705741, 11.300083], [3.510126, 2.332226, 10.45275], [1.752556, 3.951115, 9.629208], [1.753944, 1.578821, 8.875363], [3.510406, 3.132102, 8.150326], [1.749939, 4.757694, 7.319294], [1.752948, 2.397765, 6.448233], [3.510595, 3.958654, 5.946518], [3.509913, 1.553082, 4.84953], [3.510631, 7.049445, 14.071536], [5.213027, 0.748376, 14.724553], [3.510055, 2.332288, 15.520137], [3.509853, -0.001646, 16.323479], [5.266823, 1.560553, 17.052976], [-0.003734, 3.142574, 17.852707], [3.507994, 5.510501, 0.847509], [5.266666, 7.062636, 1.559003], [5.265954, 4.755528, 2.387988], [3.510753, 6.326691, 3.242993], [5.266658, 0.027751, 3.77055], [3.5093, 1.572696, 12.979854], [3.509959, 7.059534, 11.881763], [5.21597, 0.756641, 11.238535], [5.26573, 6.248214, 10.482315], [3.510192, 0.01089, 9.626441], [3.510243, 5.506229, 8.887127], [5.277538, 7.05326, 8.162035], [3.510479, 0.828022, 7.315092], [3.510083, 6.325876, 6.466111], [5.269287, 0.021861, 5.947588], [5.267879, 5.48784, 4.854433], [5.210626, 3.153267, 14.088587], [-0.00368, 4.659758, 14.610815], [5.266587, 6.247058, 15.488271], [5.268364, 3.941108, 16.325722], [-0.003684, 5.487481, 17.025696], [1.745057, -0.791437, 17.842166], [5.266785, 1.578981, 0.84715], [-0.003567, 3.132611, 1.567687], [-0.002857, 0.823636, 2.382666], [5.26679, 2.396641, 3.24404], [-0.004302, 3.958546, 3.769508], [5.244963, 5.513349, 12.981537], [5.211837, 3.159038, 11.868072], [-0.00404, 4.665878, 11.357332], [-0.004283, 2.3587, 10.425711], [5.267825, 3.951445, 9.628985], [5.266504, 1.57888, 8.875598], [-0.003454, 3.132817, 8.150854], [5.27095, 4.757555, 7.319013], [5.267006, 2.397706, 6.447455], [-0.002901, 3.954351, 5.939298], [-0.002595, 1.552422, 4.850189], [-0.003429, 6.984867, 14.08686], [1.807764, 0.748327, 14.725379], [-0.003688, 2.358885, 15.545474], [-0.003342, 0.013255, 16.297473], [1.753452, 1.56121, 17.053727], [3.509951, 3.143765, 17.855302], [-0.002062, 5.510233, 0.84792], [1.752974, 7.0598, 1.557221], [1.754049, 4.756275, 2.393498], [-0.004856, 6.327727, 3.242498], [1.75357, 0.025591, 3.770528], [-0.003073, 1.576338, 12.982958], [-0.003363, 6.990906, 11.866865], [1.803378, 0.75689, 11.237437], [1.754245, 6.248224, 10.481613], [-0.003609, 0.025134, 9.652986], [-0.003634, 5.502507, 8.909694], [1.743308, 7.053502, 8.161996], [-0.003476, 0.830055, 7.320299], [-0.003773, 6.321765, 6.47159], [1.752226, 0.021944, 5.947704], [1.753237, 5.487933, 4.854767]]}, "relaxed_by_dft_angstrom": {"symbols": ["Co", "Co", "Co", "Co", "Co", "Co", "Co", "Co", "Co", "Co", "Co", "Co", "Co", "Co", "Co", "Co", "Co", "Co", "Co", "Co", "Co", "Co", "Co", "Co", "Co", "Co", "Co", "Co", "Co", "Co", "Co", "Co", "Co", "Co", "Co", "Co", "Co", "Co", "Co", "Co", "Co", "Co", "Co", "Co", "Co", "Co", "Co", "Co", "Co", "Co", "Co", "Co", "Co", "Co", "Co", "Co", "Co", "Co", "Co", "Co", "Co", "Co", "Co", "Co", "Co", "Co", "Co", "Co", "Co", "Co", "Co", "Co", "Co", "Co", "Co", "Co", "Co", "Ag", "Co", "Co", "Co", "Co", "Co", "Co", "Co", "Co", "Co", "Co"], "cell": [[7.0276, 0.0, 0.0], [0.0, 7.857096, 0.0], [-1.7569, -0.78571, 17.805987]], "positions": [[1.818981, 3.155338, 14.090123], [3.510355, 4.711144, 14.67035], [1.74767, 6.242254, 15.483943], [1.751674, 3.936965, 16.324499], [3.51005, 5.485362, 17.037066], [5.272567, -0.791475, 17.842197], [1.753258, 1.584578, 0.840655], [3.508476, 3.133069, 1.561851], [3.508661, 0.823909, 2.387181], [1.753141, 2.39577, 3.247808], [3.510239, 3.951953, 3.770921], [1.7717, 5.518312, 12.981867], [1.812845, 3.16387, 11.868527], [3.509983, 4.718083, 11.296353], [3.510016, 2.33442, 10.457196], [1.752737, 3.947384, 9.629645], [1.756963, 1.575728, 8.883758], [3.510393, 3.131003, 8.151874], [1.753762, 4.759225, 7.319429], [1.754453, 2.396699, 6.454935], [3.50979, 3.955504, 5.943946], [3.509586, 1.547612, 4.849517], [3.510232, 7.052044, 14.07282], [5.226669, 0.741255, 14.704273], [3.510057, 2.332375, 15.515436], [3.510128, -0.006992, 16.331901], [5.26451, 1.556134, 17.046341], [-0.003677, 3.143117, 17.851661], [3.509061, 5.511788, 0.846199], [5.266741, 7.060817, 1.559831], [5.267133, 4.756421, 2.392359], [3.511215, 6.324588, 3.248901], [5.266977, 0.025665, 3.768364], [3.510025, 1.581403, 12.981664], [3.5099, 7.062765, 11.882988], [5.227424, 0.751894, 11.255369], [5.27183, 6.244934, 10.487725], [3.510244, 0.00734, 9.618331], [3.510328, 5.504223, 8.893154], [5.273506, 7.055328, 8.163113], [3.51055, 0.828212, 7.31488], [3.509816, 6.325896, 6.451153], [5.272271, 0.022088, 5.946813], [5.2687, 5.483436, 4.853456], [5.201251, 3.155113, 14.090129], [-0.003612, 4.665489, 14.614501], [5.272528, 6.242203, 15.484093], [5.268658, 3.936782, 16.324358], [-0.003615, 5.482875, 17.028722], [1.747626, -0.791372, 17.842065], [5.266874, 1.582193, 0.8446], [-0.002224, 3.13333, 1.562009], [-0.002475, 0.824252, 2.38724], [5.26673, 2.396729, 3.247526], [-0.004106, 3.951781, 3.771332], [5.24842, 5.518177, 12.98166], [5.206952, 3.163843, 11.868519], [-0.003735, 4.676926, 11.347669], [-0.003735, 2.342528, 10.454544], [5.267444, 3.947465, 9.629644], [5.263524, 1.575755, 8.883508], [-0.003642, 3.13233, 8.154188], [5.26694, 4.759123, 7.318155], [5.266502, 2.39648, 6.453669], [-0.002808, 3.954495, 5.944411], [-0.002746, 1.551274, 4.849058], [-0.003803, 7.015623, 14.088966], [1.7937, 0.741203, 14.703786], [-0.003707, 2.340935, 15.513608], [-0.003744, 0.007131, 16.317942], [1.755462, 1.556091, 17.046157], [3.510004, 3.142898, 17.853008], [-0.002761, 5.511692, 0.845827], [1.7533, 7.059148, 1.556875], [1.752935, 4.755765, 2.392408], [-0.005124, 6.325084, 3.24644], [1.752952, 0.022117, 3.768708], [-0.003813, 1.59109, 12.984044], [-0.003756, 7.02481, 11.867487], [1.792834, 0.75159, 11.25567], [1.748171, 6.244833, 10.487592], [-0.003769, 0.018948, 9.631723], [-0.003699, 5.499795, 8.904777], [1.747037, 7.055478, 8.163064], [-0.003592, 0.833034, 7.323333], [-0.002795, 6.322165, 6.464918], [1.748441, 0.02365, 5.947023], [1.751907, 5.483155, 4.85289]]}}, {"cell": "Σ5(210) tilt boundary with one Ag", "site": "in place of one Co, 0.3 Å from site 2, 12 neighbours at 2.52–3.01 Å and the next at 3.24", "energy_from_the_grain_eV": -0.671, "dft_version": "0.2.0", "k_mesh": [5, 4, 2], "energy_eV": -454037.76646148716, "stress_GPa": [[0.2543, -0.0103, 0.0343], [-0.0103, 1.7835, -0.3121], [0.0343, -0.3121, -1.0749]], "total_site_moment_bohr_magnetons": 169.83, "start_made_by": "relaxation in the learned potential PET-OMat", "start_angstrom": {"symbols": ["Co", "Co", "Co", "Co", "Co", "Co", "Co", "Co", "Co", "Co", "Co", "Co", "Co", "Co", "Co", "Co", "Co", "Co", "Co", "Co", "Co", "Co", "Co", "Co", "Co", "Co", "Co", "Co", "Co", "Co", "Co", "Co", "Co", "Co", "Co", "Co", "Co", "Co", "Co", "Co", "Co", "Co", "Co", "Co", "Co", "Co", "Co", "Co", "Co", "Co", "Co", "Co", "Co", "Co", "Co", "Co", "Co", "Ag", "Co", "Co", "Co", "Co", "Co", "Co", "Co", "Co", "Co", "Co", "Co", "Co", "Co", "Co", "Co", "Co", "Co", "Co", "Co", "Co", "Co", "Co", "Co", "Co", "Co", "Co", "Co", "Co", "Co", "Co"], "cell": [[7.0276, 0.0, 0.0], [0.0, 7.857096, 0.0], [-1.7569, -0.78571, 17.805987]], "positions": [[1.767742, 3.164753, 14.060402], [3.510538, 4.70716, 14.711169], [1.752162, 6.287961, 15.509591], [1.744625, 3.958489, 16.308878], [3.509827, 5.513958, 17.045165], [5.268494, -0.762287, 17.843753], [1.752981, 1.601491, 0.836541], [3.510168, 3.147682, 1.549115], [3.509304, 0.838899, 2.380248], [1.754058, 2.407737, 3.237309], [3.51001, 3.968854, 3.758073], [1.902433, 5.59964, 13.068425], [1.88498, 3.011011, 11.880735], [3.509272, 4.68709, 11.291484], [3.510138, 2.267337, 10.406177], [1.768292, 3.911269, 9.643747], [1.740503, 1.545369, 8.881888], [3.51025, 3.108574, 8.155566], [1.761294, 4.726359, 7.313712], [1.750702, 2.369134, 6.462104], [3.510987, 3.920782, 5.931915], [3.510426, 1.545099, 4.849627], [3.510201, 7.114595, 14.106315], [5.297326, 0.783772, 14.630825], [3.509995, 2.338555, 15.465434], [3.510077, 0.038552, 16.321766], [5.271591, 1.584254, 17.019666], [-0.004073, 3.159366, 17.831977], [3.509076, 5.527802, 0.837164], [5.265596, 7.08003, 1.5599], [5.268538, 4.766096, 2.371738], [3.509659, 6.336278, 3.244766], [5.26909, 0.037816, 3.766856], [3.509918, 1.531765, 12.983009], [3.509196, 7.058893, 11.883622], [5.250237, 0.727848, 11.304432], [5.2514, 6.260779, 10.473132], [3.510135, -0.026565, 9.627872], [3.510486, 5.474558, 8.888845], [5.262979, 7.026088, 8.156254], [3.510487, 0.802258, 7.316032], [3.510301, 6.297205, 6.450697], [5.271069, -0.002474, 5.941902], [5.275491, 5.474611, 4.848906], [5.253323, 3.163943, 14.060053], [-0.003766, 4.713777, 14.628633], [5.268241, 6.287868, 15.510145], [5.275534, 3.958197, 16.307677], [-0.003329, 5.51173, 17.028368], [1.751311, -0.761995, 17.843487], [5.266748, 1.604219, 0.84112], [-0.004352, 3.149578, 1.55113], [-0.003102, 0.840423, 2.379276], [5.265367, 2.408598, 3.238976], [-0.004066, 3.962591, 3.767122], [5.117984, 5.601226, 13.068037], [5.135113, 3.011816, 11.88026], [-0.003782, 4.642751, 11.579707], [-0.00435, 2.249054, 10.500994], [5.252719, 3.911656, 9.643723], [5.280012, 1.545772, 8.88188], [-0.003203, 3.10769, 8.179652], [5.259869, 4.726073, 7.313591], [5.269706, 2.369067, 6.462457], [-0.002811, 3.923124, 5.94842], [-0.003001, 1.550328, 4.848521], [-0.003153, 7.047669, 14.07937], [1.722649, 0.783927, 14.630515], [-0.003431, 2.361328, 15.461981], [-0.003889, 0.037165, 16.303294], [1.748499, 1.584135, 17.019027], [3.509954, 3.158858, 17.824339], [-0.003275, 5.528314, 0.833833], [1.753862, 7.076781, 1.556297], [1.751143, 4.765616, 2.374676], [-0.003902, 6.334124, 3.231282], [1.751012, 0.036383, 3.766179], [-0.003992, 1.626726, 12.971509], [-0.002953, 7.180209, 11.902234], [1.768944, 0.728696, 11.302759], [1.768129, 6.26098, 10.472156], [-0.003597, -0.015859, 9.617515], [-0.003577, 5.480667, 8.864566], [1.757771, 7.026258, 8.155778], [-0.003069, 0.802337, 7.314715], [-0.003722, 6.292705, 6.484727], [1.750842, -0.00238, 5.941408], [1.74549, 5.474869, 4.850055]]}, "relaxed_by_dft_angstrom": {"symbols": ["Co", "Co", "Co", "Co", "Co", "Co", "Co", "Co", "Co", "Co", "Co", "Co", "Co", "Co", "Co", "Co", "Co", "Co", "Co", "Co", "Co", "Co", "Co", "Co", "Co", "Co", "Co", "Co", "Co", "Co", "Co", "Co", "Co", "Co", "Co", "Co", "Co", "Co", "Co", "Co", "Co", "Co", "Co", "Co", "Co", "Co", "Co", "Co", "Co", "Co", "Co", "Co", "Co", "Co", "Co", "Co", "Co", "Ag", "Co", "Co", "Co", "Co", "Co", "Co", "Co", "Co", "Co", "Co", "Co", "Co", "Co", "Co", "Co", "Co", "Co", "Co", "Co", "Co", "Co", "Co", "Co", "Co", "Co", "Co", "Co", "Co", "Co", "Co"], "cell": [[7.0276, 0.0, 0.0], [0.0, 7.857096, 0.0], [-1.7569, -0.78571, 17.805987]], "positions": [[1.749465, 3.174612, 14.063143], [3.510373, 4.711319, 14.712442], [1.753535, 6.291776, 15.48878], [1.745745, 3.962846, 16.311102], [3.510046, 5.515983, 17.038777], [5.267972, -0.760163, 17.840213], [1.753105, 1.604391, 0.832926], [3.509914, 3.150517, 1.545453], [3.508399, 0.840552, 2.38029], [1.754715, 2.408147, 3.240171], [3.510265, 3.963572, 3.758394], [1.934548, 5.573005, 13.053762], [1.93586, 3.017512, 11.879423], [3.509962, 4.701834, 11.285074], [3.509879, 2.251455, 10.378376], [1.75717, 3.904747, 9.643066], [1.73958, 1.534978, 8.88282], [3.510422, 3.108785, 8.146773], [1.758767, 4.729042, 7.311621], [1.752654, 2.367159, 6.469847], [3.509899, 3.92876, 5.932156], [3.509231, 1.541374, 4.850073], [3.510283, 7.132908, 14.113239], [5.309468, 0.792484, 14.619877], [3.510163, 2.345571, 15.450416], [3.510315, 0.046126, 16.325225], [5.268447, 1.584346, 17.020914], [-0.003844, 3.164634, 17.835271], [3.509193, 5.533517, 0.836376], [5.26662, 7.081036, 1.556476], [5.268259, 4.767274, 2.374537], [3.510197, 6.337096, 3.247508], [5.268873, 0.038374, 3.765111], [3.510136, 1.530163, 13.009758], [3.50985, 7.060499, 11.883826], [5.242125, 0.729956, 11.307173], [5.262346, 6.242792, 10.482442], [3.510207, -0.032913, 9.626371], [3.510119, 5.470296, 8.878746], [5.261843, 7.024711, 8.157755], [3.51072, 0.800264, 7.317222], [3.510352, 6.29886, 6.456321], [5.274125, -0.006264, 5.940905], [5.276374, 5.472975, 4.850972], [5.270816, 3.174498, 14.062494], [-0.003705, 4.728718, 14.635426], [5.266696, 6.291868, 15.488828], [5.274613, 3.962553, 16.310307], [-0.003617, 5.515344, 17.026919], [1.752289, -0.760324, 17.839998], [5.267097, 1.606756, 0.841537], [-0.003577, 3.15137, 1.548256], [-0.002084, 0.841972, 2.380409], [5.265256, 2.409203, 3.242892], [-0.003917, 3.961391, 3.766279], [5.085442, 5.572804, 13.053344], [5.08389, 3.017897, 11.878881], [-0.003719, 4.611934, 11.631931], [-0.003654, 2.250707, 10.509821], [5.26289, 3.905112, 9.642962], [5.280708, 1.53511, 8.882574], [-0.00378, 3.104112, 8.179921], [5.261818, 4.728935, 7.311036], [5.268157, 2.366929, 6.467267], [-0.003067, 3.921775, 5.949062], [-0.002321, 1.554392, 4.849518], [-0.003701, 7.055516, 14.063977], [1.710865, 0.792231, 14.619781], [-0.003724, 2.368594, 15.475862], [-0.003711, 0.036448, 16.303384], [1.751851, 1.583736, 17.019868], [3.510366, 3.160191, 17.826907], [-0.00274, 5.533615, 0.833963], [1.753552, 7.079588, 1.553024], [1.751995, 4.768207, 2.378802], [-0.003993, 6.337552, 3.238325], [1.751121, 0.034803, 3.765788], [-0.004012, 1.660552, 12.964389], [-0.004343, 7.155476, 11.88667], [1.777736, 0.729654, 11.307375], [1.757492, 6.242981, 10.482368], [-0.003795, -0.019347, 9.61907], [-0.003631, 5.470984, 8.887706], [1.75869, 7.024778, 8.157841], [-0.003848, 0.800822, 7.314562], [-0.003237, 6.291433, 6.483713], [1.746703, -0.005201, 5.941808], [1.744314, 5.472856, 4.852205]]}}, {"cell": "clean Σ5(310) tilt boundary", "dft_version": "0.2.0", "k_mesh": [5, 4, 2], "energy_eV": -492618.604804432, "stress_GPa": [[0.0488, 0.0481, -0.0132], [0.0481, 1.1617, 0.0395], [-0.0132, 0.0395, 0.5342]], "total_site_moment_bohr_magnetons": 187.54, "start_made_by": "relaxation in the learned potential PET-OMat", "start_angstrom": {"symbols": ["Co", "Co", "Co", "Co", "Co", "Co", "Co", "Co", "Co", "Co", "Co", "Co", "Co", "Co", "Co", "Co", "Co", "Co", "Co", "Co", "Co", "Co", "Co", "Co", "Co", "Co", "Co", "Co", "Co", "Co", "Co", "Co", "Co", "Co", "Co", "Co", "Co", "Co", "Co", "Co", "Co", "Co", "Co", "Co", "Co", "Co", "Co", "Co", "Co", "Co", "Co", "Co", "Co", "Co", "Co", "Co", "Co", "Co", "Co", "Co", "Co", "Co", "Co", "Co", "Co", "Co", "Co", "Co", "Co", "Co", "Co", "Co", "Co", "Co", "Co", "Co", "Co", "Co", "Co", "Co", "Co", "Co", "Co", "Co", "Co", "Co", "Co", "Co", "Co", "Co", "Co", "Co", "Co", "Co", "Co", "Co"], "cell": [[3.5138, 5.555806, 0.0], [-7.0276, 5.555806, 0.0], [0.0, 1.111161, 18.178242]], "positions": [[-2.636704, 10.810594, 14.196378], [-0.879789, 6.961, 14.578898], [-2.636742, 8.63243, 15.111154], [-4.393464, 4.709042, 15.663759], [-6.150515, 6.427801, 16.287619], [-0.879741, 8.071929, 16.793511], [-2.636578, 9.732866, 17.362056], [-4.393451, 5.840292, 17.896879], [-2.637217, 6.413641, 0.308053], [-0.88029, 8.076872, 0.842876], [-2.637127, 9.737809, 1.411421], [-0.880153, 5.826131, 1.917313], [-2.637203, 7.544891, 2.541173], [-0.880126, 9.177308, 3.093778], [-6.150879, 5.292933, 3.626034], [-0.880163, 6.999144, 4.008554], [-2.636998, 7.456499, 13.091003], [-0.879883, 9.191153, 13.092301], [-2.636728, 10.813626, 11.986656], [-0.880039, 6.962441, 11.600728], [-2.63668, 8.631593, 11.071899], [-4.393859, 4.705992, 10.527777], [-2.637061, 6.431985, 9.886999], [-0.880114, 8.075699, 9.394376], [-2.636754, 9.734039, 8.810556], [-4.393606, 5.821948, 8.317933], [-2.636809, 7.547941, 7.677155], [-0.880188, 9.178145, 7.133033], [-6.150629, 5.291491, 6.604204], [-0.88014, 6.996112, 6.218275], [-2.636985, 8.618585, 5.112631], [-4.39367, 4.797433, 5.113929], [0.877096, 5.254789, 14.196378], [-4.393589, 6.961, 14.578898], [0.877058, 3.076624, 15.111154], [-4.393464, 10.264847, 15.663759], [0.877085, 6.427801, 16.287619], [-4.393541, 8.071929, 16.793511], [0.877222, 4.177061, 17.362056], [2.634149, 5.840292, 17.896879], [-6.151017, 6.413641, 0.308053], [-4.39409, 8.076872, 0.842876], [0.876673, 4.182003, 1.411421], [-4.393953, 5.826131, 1.917313], [0.876597, 1.989085, 2.541173], [-4.393926, 9.177308, 3.093778], [0.876721, 5.292933, 3.626034], [-4.393963, 6.999144, 4.008554], [-6.150798, 7.456499, 13.091003], [-4.393683, 9.191153, 13.092301], [0.877072, 5.257821, 11.986656], [-4.393839, 6.962441, 11.600728], [0.87712, 3.075787, 11.071899], [-4.393859, 10.261798, 10.527777], [-6.150861, 6.431985, 9.886999], [-4.393914, 8.075699, 9.394376], [0.877046, 4.178233, 8.810556], [2.633994, 5.821948, 8.317933], [0.876991, 1.992135, 7.677155], [-4.393988, 9.178145, 7.133033], [0.876971, 5.291491, 6.604204], [-4.39394, 6.996112, 6.218275], [0.876815, 3.062779, 5.112631], [2.63393, 4.797433, 5.113929], [-2.636704, 5.254789, 14.196378], [2.634011, 6.961, 14.578898], [-2.636742, 3.076624, 15.111154], [-0.879664, 4.709042, 15.663759], [-2.636715, 6.427801, 16.287619], [-0.879741, 2.516124, 16.793511], [-2.636578, 4.177061, 17.362056], [-0.879651, 5.840292, 17.896879], [0.876583, 6.413641, 0.308053], [-0.88029, 2.521066, 0.842876], [-2.637127, 4.182003, 1.411421], [2.633647, 5.826131, 1.917313], [0.876597, 7.544891, 2.541173], [-0.880126, 3.621503, 3.093778], [-2.637079, 5.292933, 3.626034], [-0.880163, 1.443338, 4.008554], [0.876802, 7.456499, 13.091003], [-0.879883, 3.635347, 13.092301], [-2.636728, 5.257821, 11.986656], [2.633761, 6.962441, 11.600728], [-2.63668, 3.075787, 11.071899], [-0.880059, 4.705992, 10.527777], [0.876739, 6.431985, 9.886999], [-0.880114, 2.519893, 9.394376], [-2.636754, 4.178233, 8.810556], [-0.879806, 5.821948, 8.317933], [0.876991, 7.547941, 7.677155], [-0.880188, 3.62234, 7.133033], [-2.636829, 5.291491, 6.604204], [-0.88014, 1.440306, 6.218275], [-2.636985, 3.062779, 5.112631], [-0.87987, 4.797433, 5.113929]]}, "relaxed_by_dft_angstrom": {"symbols": ["Co", "Co", "Co", "Co", "Co", "Co", "Co", "Co", "Co", "Co", "Co", "Co", "Co", "Co", "Co", "Co", "Co", "Co", "Co", "Co", "Co", "Co", "Co", "Co", "Co", "Co", "Co", "Co", "Co", "Co", "Co", "Co", "Co", "Co", "Co", "Co", "Co", "Co", "Co", "Co", "Co", "Co", "Co", "Co", "Co", "Co", "Co", "Co", "Co", "Co", "Co", "Co", "Co", "Co", "Co", "Co", "Co", "Co", "Co", "Co", "Co", "Co", "Co", "Co", "Co", "Co", "Co", "Co", "Co", "Co", "Co", "Co", "Co", "Co", "Co", "Co", "Co", "Co", "Co", "Co", "Co", "Co", "Co", "Co", "Co", "Co", "Co", "Co", "Co", "Co", "Co", "Co", "Co", "Co", "Co", "Co"], "cell": [[3.5138, 5.555806, 0.0], [-7.0276, 5.555806, 0.0], [0.0, 1.111161, 18.178242]], "positions": [[-2.636446, 10.809522, 14.195969], [-0.879503, 6.940236, 14.581838], [-2.636291, 8.62345, 15.123669], [-4.393398, 4.700156, 15.673595], [-6.150312, 6.422511, 16.290955], [-0.879608, 8.066246, 16.784538], [-2.636683, 9.733011, 17.356532], [-4.393758, 5.841734, 17.901857], [-2.63691, 6.412199, 0.303075], [-0.880185, 8.076727, 0.8484], [-2.63726, 9.743492, 1.420394], [-0.880355, 5.831422, 1.913977], [-2.63727, 7.553777, 2.531337], [-0.880577, 9.186288, 3.081263], [-6.151165, 5.313697, 3.623094], [-0.880422, 7.000217, 4.008963], [-2.636435, 7.434305, 13.09108], [-0.879287, 9.23445, 13.08801], [-2.636367, 10.818494, 11.985196], [-0.879501, 6.948737, 11.59576], [-2.636293, 8.628003, 11.05985], [-4.393476, 4.69969, 10.51775], [-2.636699, 6.430099, 9.886192], [-0.87992, 8.073597, 9.393431], [-2.636948, 9.736141, 8.811501], [-4.393969, 5.823833, 8.31874], [-2.637192, 7.554242, 7.687182], [-0.880575, 9.181736, 7.145081], [-6.151167, 5.305195, 6.609172], [-0.8805, 6.991244, 6.219736], [-2.637581, 8.575288, 5.116922], [-4.394232, 4.819628, 5.113852], [0.877354, 5.253716, 14.195969], [-4.393303, 6.940236, 14.581838], [0.877509, 3.067644, 15.123669], [-4.393398, 10.255962, 15.673595], [0.877288, 6.422511, 16.290955], [-4.393408, 8.066246, 16.784538], [0.877117, 4.177205, 17.356532], [2.633842, 5.841734, 17.901857], [-6.15071, 6.412199, 0.303075], [-4.393985, 8.076727, 0.8484], [0.87654, 4.187686, 1.420394], [-4.394155, 5.831422, 1.913977], [0.87653, 1.997971, 2.531337], [-4.394377, 9.186288, 3.081263], [0.876435, 5.313697, 3.623094], [-4.394222, 7.000217, 4.008963], [-6.150235, 7.434305, 13.09108], [-4.393087, 9.23445, 13.08801], [0.877433, 5.262688, 11.985196], [-4.393301, 6.948737, 11.59576], [0.877507, 3.072197, 11.05985], [-4.393476, 10.255496, 10.51775], [-6.150499, 6.430099, 9.886192], [-4.39372, 8.073597, 9.393431], [0.876852, 4.180335, 8.811501], [2.633631, 5.823833, 8.31874], [0.876608, 1.998436, 7.687182], [-4.394375, 9.181736, 7.145081], [0.876433, 5.305195, 6.609172], [-4.3943, 6.991244, 6.219736], [0.876219, 3.019482, 5.116922], [2.633368, 4.819628, 5.113852], [-2.636446, 5.253716, 14.195969], [2.634297, 6.940236, 14.581838], [-2.636291, 3.067644, 15.123669], [-0.879598, 4.700156, 15.673595], [-2.636512, 6.422511, 16.290955], [-0.879608, 2.51044, 16.784538], [-2.636683, 4.177205, 17.356532], [-0.879958, 5.841734, 17.901857], [0.87689, 6.412199, 0.303075], [-0.880185, 2.520921, 0.8484], [-2.63726, 4.187686, 1.420394], [2.633445, 5.831422, 1.913977], [0.87653, 7.553777, 2.531337], [-0.880577, 3.630482, 3.081263], [-2.637365, 5.313697, 3.623094], [-0.880422, 1.444411, 4.008963], [0.877365, 7.434305, 13.09108], [-0.879287, 3.678644, 13.08801], [-2.636367, 5.262688, 11.985196], [2.634299, 6.948737, 11.59576], [-2.636293, 3.072197, 11.05985], [-0.879676, 4.69969, 10.51775], [0.877101, 6.430099, 9.886192], [-0.87992, 2.517791, 9.393431], [-2.636948, 4.180335, 8.811501], [-0.880169, 5.823833, 8.31874], [0.876608, 7.554242, 7.687182], [-0.880575, 3.62593, 7.145081], [-2.637367, 5.305195, 6.609172], [-0.8805, 1.435438, 6.219736], [-2.637581, 3.019482, 5.116922], [-0.880432, 4.819628, 5.113852]]}}, {"cell": "Σ5(310) tilt boundary with one Ag", "site": "in place of one Co, 0.0 Å from site 2, 14 neighbours at 2.61–2.81 Å and the next at 3.51", "energy_from_the_grain_eV": -1.227, "dft_version": "0.2.0", "k_mesh": [5, 4, 2], "energy_eV": -495090.5086851864, "stress_GPa": [[-0.9929, 0.058, -0.0141], [0.058, 0.0659, 0.0153], [-0.0141, 0.0153, -0.3939]], "total_site_moment_bohr_magnetons": 185.37, "start_made_by": "relaxation in the learned potential PET-OMat", "start_angstrom": {"symbols": ["Co", "Co", "Co", "Co", "Co", "Co", "Co", "Co", "Co", "Co", "Co", "Co", "Co", "Co", "Co", "Co", "Co", "Co", "Co", "Co", "Co", "Co", "Co", "Co", "Co", "Co", "Co", "Co", "Co", "Co", "Co", "Co", "Co", "Co", "Co", "Co", "Co", "Co", "Co", "Co", "Co", "Co", "Co", "Co", "Co", "Co", "Co", "Co", "Co", "Co", "Co", "Co", "Co", "Co", "Co", "Co", "Co", "Co", "Co", "Co", "Co", "Co", "Co", "Co", "Co", "Co", "Co", "Co", "Co", "Co", "Co", "Co", "Co", "Co", "Co", "Co", "Co", "Co", "Co", "Co", "Co", "Ag", "Co", "Co", "Co", "Co", "Co", "Co", "Co", "Co", "Co", "Co", "Co", "Co", "Co", "Co"], "cell": [[3.5138, 5.555806, 0.0], [-7.0276, 5.555806, 0.0], [0.0, 1.111161, 18.178242]], "positions": [[-2.621475, 10.792659, 14.206028], [-0.894975, 6.916275, 14.594176], [-2.629991, 8.613936, 15.145948], [-4.409051, 4.700667, 15.719612], [-6.145673, 6.419612, 16.314887], [-0.879545, 8.060069, 16.800813], [-2.636351, 9.729115, 17.38748], [-4.395874, 5.844306, 17.928462], [-2.635257, 6.412241, 0.328127], [-0.879105, 8.077574, 0.864709], [-2.636843, 9.748442, 1.436688], [-0.878189, 5.836685, 1.927985], [-2.636365, 7.562023, 2.543849], [-0.878698, 9.193274, 3.08971], [-6.151055, 5.321917, 3.632311], [-0.8783, 7.008086, 4.012057], [-2.646358, 7.451455, 13.095351], [-0.870561, 9.212752, 13.093035], [-2.620646, 10.801632, 11.986254], [-0.894699, 6.927076, 11.591848], [-2.629423, 8.619492, 11.046594], [-4.408767, 4.701621, 10.48289], [-2.639932, 6.433299, 9.861868], [-0.879742, 8.069882, 9.386889], [-2.635527, 9.735598, 8.790648], [-4.395627, 5.828295, 8.301455], [-2.634393, 7.558469, 7.669637], [-0.877676, 9.18516, 7.137739], [-6.152054, 5.313024, 6.60024], [-0.873586, 6.997237, 6.216278], [-2.636479, 8.582031, 5.115538], [-4.393306, 4.827791, 5.11497], [0.941552, 5.276112, 14.225482], [-4.390662, 6.951091, 14.620154], [0.911865, 3.071147, 15.16119], [-4.367635, 10.259359, 15.708177], [0.878832, 6.423096, 16.316884], [-4.393044, 8.067301, 16.811458], [0.880621, 4.180603, 17.376238], [2.63678, 5.848017, 17.921416], [-6.152672, 6.416503, 0.31823], [-4.394328, 8.081102, 0.867142], [0.877615, 4.192536, 1.433523], [-4.394358, 5.837099, 1.928168], [0.876256, 2.005038, 2.541791], [-4.394142, 9.19281, 3.090241], [0.876376, 5.321587, 3.63028], [-4.393723, 7.008168, 4.01256], [-6.122369, 7.384422, 13.095059], [-4.404858, 9.226843, 13.092276], [0.940394, 5.285111, 11.966284], [-4.390321, 6.961565, 11.565139], [0.910629, 3.07698, 11.031098], [-4.366941, 10.259569, 10.494512], [-6.145621, 6.428992, 9.872692], [-4.392353, 8.077495, 9.375341], [0.881055, 4.186805, 8.801956], [2.637136, 5.832248, 8.310011], [0.874447, 2.005752, 7.68327], [-4.394331, 9.188493, 7.136225], [0.877563, 5.312736, 6.604638], [-4.396459, 7.000213, 6.217229], [0.877172, 3.02581, 5.116591], [2.632304, 4.828651, 5.113616], [-2.710775, 5.286701, 14.2205], [2.648373, 6.923156, 14.613768], [-2.673691, 3.061365, 15.1546], [-0.885743, 4.726531, 15.718386], [-2.640032, 6.423097, 16.324829], [-0.8776, 2.517701, 16.78866], [-2.638659, 4.176716, 17.37923], [-0.878592, 5.840838, 17.92078], [0.880066, 6.415277, 0.318639], [-0.878959, 2.522596, 0.85997], [-2.635676, 4.190941, 1.434722], [2.634117, 5.835992, 1.927613], [0.878232, 7.560504, 2.541107], [-0.879305, 3.637144, 3.087788], [-2.636025, 5.322007, 3.631306], [-0.879763, 1.452981, 4.012953], [0.857165, 7.394191, 13.095346], [-0.880502, 3.786711, 13.092648], [-2.708498, 5.296567, 11.970344], [2.648157, 6.93229, 11.57244], [-2.672202, 3.067576, 11.037964], [-0.885686, 4.727792, 10.483651], [0.878827, 6.432615, 9.871271], [-0.877727, 2.527826, 9.39917], [-2.638374, 4.183811, 8.798345], [-0.878444, 5.825564, 8.309108], [0.880263, 7.560656, 7.683208], [-0.878803, 3.631015, 7.143348], [-2.635808, 5.312609, 6.601082], [-0.879793, 1.443029, 6.218173], [-2.63614, 3.026558, 5.115997], [-0.878679, 4.825503, 5.115618]]}, "relaxed_by_dft_angstrom": {"symbols": ["Co", "Co", "Co", "Co", "Co", "Co", "Co", "Co", "Co", "Co", "Co", "Co", "Co", "Co", "Co", "Co", "Co", "Co", "Co", "Co", "Co", "Co", "Co", "Co", "Co", "Co", "Co", "Co", "Co", "Co", "Co", "Co", "Co", "Co", "Co", "Co", "Co", "Co", "Co", "Co", "Co", "Co", "Co", "Co", "Co", "Co", "Co", "Co", "Co", "Co", "Co", "Co", "Co", "Co", "Co", "Co", "Co", "Co", "Co", "Co", "Co", "Co", "Co", "Co", "Co", "Co", "Co", "Co", "Co", "Co", "Co", "Co", "Co", "Co", "Co", "Co", "Co", "Co", "Co", "Co", "Co", "Ag", "Co", "Co", "Co", "Co", "Co", "Co", "Co", "Co", "Co", "Co", "Co", "Co", "Co", "Co"], "cell": [[3.5138, 5.555806, 0.0], [-7.0276, 5.555806, 0.0], [0.0, 1.111161, 18.178242]], "positions": [[-2.622428, 10.795135, 14.208732], [-0.898529, 6.92435, 14.593846], [-2.630468, 8.617974, 15.143576], [-4.40613, 4.698576, 15.706999], [-6.145468, 6.423579, 16.312948], [-0.88265, 8.060048, 16.804608], [-2.634224, 9.732125, 17.384168], [-4.3951, 5.845546, 17.924489], [-2.634381, 6.41246, 0.324869], [-0.878504, 8.078376, 0.865495], [-2.63659, 9.749715, 1.436517], [-0.878349, 5.835717, 1.926272], [-2.636048, 7.561044, 2.544637], [-0.879478, 9.192824, 3.091657], [-6.151115, 5.321466, 3.631281], [-0.878571, 7.007707, 4.011612], [-2.653913, 7.459439, 13.095998], [-0.874684, 9.231808, 13.09243], [-2.621806, 10.802304, 11.981777], [-0.898173, 6.930046, 11.595534], [-2.629045, 8.621335, 11.049927], [-4.406124, 4.697554, 10.492777], [-2.640222, 6.428586, 9.866452], [-0.882051, 8.067397, 9.383001], [-2.633595, 9.735856, 8.792268], [-4.39483, 5.828906, 8.303828], [-2.632715, 7.554749, 7.671406], [-0.877116, 9.186266, 7.135606], [-6.1511, 5.312627, 6.603194], [-0.873762, 6.997884, 6.216372], [-2.636216, 8.583043, 5.11332], [-4.393001, 4.831723, 5.114319], [0.942954, 5.273861, 14.221893], [-4.388236, 6.961463, 14.62478], [0.910615, 3.075226, 15.156004], [-4.371411, 10.261439, 15.702787], [0.879641, 6.422872, 16.30924], [-4.38842, 8.071096, 16.818078], [0.883763, 4.182031, 17.374896], [2.637485, 5.85103, 17.916442], [-6.151982, 6.418034, 0.317971], [-4.393206, 8.082042, 0.867874], [0.877694, 4.191903, 1.43273], [-4.39338, 5.837268, 1.927015], [0.876568, 2.004538, 2.543077], [-4.393639, 9.19287, 3.091941], [0.8778, 5.319669, 3.62913], [-4.393416, 7.008883, 4.012804], [-6.10275, 7.371811, 13.095027], [-4.397268, 9.252069, 13.093055], [0.941538, 5.279682, 11.967698], [-4.388008, 6.969021, 11.563172], [0.909567, 3.07759, 11.035933], [-4.370153, 10.258522, 10.498105], [-6.145311, 6.42994, 9.874446], [-4.389231, 8.077653, 9.369385], [0.882699, 4.18494, 8.803153], [2.636847, 5.833641, 8.314211], [0.873497, 2.004064, 7.682029], [-4.394717, 9.188418, 7.135559], [0.876994, 5.308134, 6.608424], [-4.395509, 7.00155, 6.218595], [0.876207, 3.025163, 5.118915], [2.63235, 4.830048, 5.114564], [-2.710639, 5.288018, 14.215201], [2.647769, 6.937534, 14.60778], [-2.671756, 3.064761, 15.14985], [-0.884242, 4.725515, 15.707617], [-2.641046, 6.420275, 16.320251], [-0.878389, 2.520129, 16.798635], [-2.64224, 4.176815, 17.375933], [-0.879039, 5.840191, 17.918526], [0.878723, 6.414048, 0.315327], [-0.87952, 2.523961, 0.859797], [-2.636179, 4.190276, 1.433453], [2.633626, 5.836682, 1.925598], [0.878449, 7.560142, 2.542601], [-0.879101, 3.636672, 3.09079], [-2.635397, 5.320056, 3.628811], [-0.879844, 1.452263, 4.012937], [0.843844, 7.379399, 13.095464], [-0.880301, 3.723309, 13.095479], [-2.709338, 5.295338, 11.974688], [2.647392, 6.942587, 11.579578], [-2.672047, 3.066956, 11.041706], [-0.885506, 4.722974, 10.491516], [0.878072, 6.428672, 9.878155], [-0.879109, 2.525599, 9.390083], [-2.642727, 4.181388, 8.800547], [-0.87954, 5.822584, 8.310486], [0.878054, 7.556309, 7.686346], [-0.881047, 3.630139, 7.143286], [-2.634713, 5.309601, 6.603626], [-0.882967, 1.44274, 6.219009], [-2.636033, 3.027565, 5.117923], [-0.877427, 4.827675, 5.115665]]}}, {"cell": "clean Σ5(100) twist boundary", "dft_version": "0.2.0", "k_mesh": [4, 4, 2], "energy_eV": -513145.8008726877, "stress_GPa": [[2.1205, -0.0032, 0.052], [-0.0032, 2.1253, -0.1039], [0.052, -0.1039, 0.7762]], "total_site_moment_bohr_magnetons": 195.7, "start_made_by": "relaxation in the learned potential PET-OMat", "start_angstrom": {"symbols": ["Co", "Co", "Co", "Co", "Co", "Co", "Co", "Co", "Co", "Co", "Co", "Co", "Co", "Co", "Co", "Co", "Co", "Co", "Co", "Co", "Co", "Co", "Co", "Co", "Co", "Co", "Co", "Co", "Co", "Co", "Co", "Co", "Co", "Co", "Co", "Co", "Co", "Co", "Co", "Co", "Co", "Co", "Co", "Co", "Co", "Co", "Co", "Co", "Co", "Co", "Co", "Co", "Co", "Co", "Co", "Co", "Co", "Co", "Co", "Co", "Co", "Co", "Co", "Co", "Co", "Co", "Co", "Co", "Co", "Co", "Co", "Co", "Co", "Co", "Co", "Co", "Co", "Co", "Co", "Co", "Co", "Co", "Co", "Co", "Co", "Co", "Co", "Co", "Co", "Co", "Co", "Co", "Co", "Co", "Co", "Co", "Co", "Co", "Co", "Co"], "cell": [[7.453895, -2.484632, 0.0], [2.484632, 7.453895, 0.0], [0.041411, -0.082821, 18.012229]], "positions": [[7.555285, 2.411191, 14.566749], [2.457577, 2.412761, 14.564645], [2.53662, 4.83325, 14.547994], [4.999454, 2.428413, 14.39701], [7.508661, -0.006897, 14.579157], [8.761604, 3.664341, 16.238944], [3.777966, 3.635213, 16.248772], [6.243269, 1.19243, 16.242713], [1.264661, 1.160509, 16.253542], [1.291151, 3.660859, 16.351185], [2.486001, 7.464932, 0.010518], [7.440442, 0.000803, 0.009139], [7.444361, 2.511895, 0.010707], [2.500426, 2.479785, 0.010321], [2.503322, 4.995065, 0.011922], [1.223394, 1.243916, 1.786878], [1.245772, 3.738006, 1.681547], [8.720062, 3.747938, 1.788441], [3.739682, 3.717143, 1.787354], [6.204811, 1.275381, 1.787699], [2.422438, 2.496818, 3.469056], [2.486878, 4.914631, 3.468794], [2.488417, 7.46432, 3.637353], [7.458682, 0.075435, 3.467399], [7.521989, 2.493816, 3.467871], [2.769241, 5.7717, 12.472725], [7.165768, -0.792041, 12.474829], [6.664953, 2.788164, 12.49148], [8.703415, 1.23207, 12.642464], [3.291428, 2.215989, 12.460317], [6.980185, 1.015601, 10.80053], [1.482067, 2.015431, 10.790702], [8.460918, 2.968712, 10.796761], [2.963584, 3.974241, 10.785932], [7.464391, -2.47404, 10.688289], [8.698516, 1.25148, 9.016727], [3.215246, 2.239615, 9.018106], [2.741839, 5.705359, 9.016538], [7.203685, -0.715155, 9.016925], [6.733015, 2.747258, 9.015323], [2.964139, 3.974005, 7.240367], [4.972838, 2.495453, 7.345698], [6.980726, 1.01503, 7.238804], [1.48323, 2.018467, 7.239891], [8.462793, 2.970995, 7.239546], [7.170519, -0.787765, 5.558189], [6.658802, 2.782363, 5.558451], [8.699477, 1.253781, 5.389892], [3.285895, 2.209428, 5.559846], [2.773953, 5.778308, 5.559375], [2.586021, -0.073441, 14.566749], [7.426841, 4.897393, 14.564645], [5.021252, -0.136013, 14.547994], [2.514822, 7.397676, 14.39701], [5.024029, 4.962367, 14.579157], [3.792341, 1.17971, 16.238944], [6.262598, -1.33405, 16.248772], [3.758637, 6.161694, 16.242713], [6.233924, 3.645141, 16.253542], [6.260415, 6.145491, 16.351185], [4.970633, 2.495669, 0.010518], [4.95581, 4.970066, 0.009139], [2.475097, 0.027263, 0.010707], [7.469689, 4.964416, 0.010321], [4.987954, 0.025801, 0.011922], [6.192657, 3.728548, 1.786878], [6.215035, 6.222638, 1.681547], [3.750799, 1.263307, 1.788441], [6.224313, -1.25212, 1.787354], [3.720179, 6.244645, 1.787699], [7.391701, 4.98145, 3.469056], [4.97151, -0.054632, 3.468794], [4.973049, 2.495057, 3.637353], [4.97405, 5.044698, 3.467399], [2.552725, 0.009185, 3.467871], [5.253872, 0.802436, 12.472725], [4.681136, 4.177223, 12.474829], [1.69569, 0.303532, 12.49148], [3.734152, -1.252562, 12.642464], [8.260691, 4.700621, 12.460317], [4.495553, 5.984865, 10.80053], [6.451331, 4.500063, 10.790702], [3.491655, 0.48408, 10.796761], [5.448216, -0.995022, 10.785932], [4.979759, 2.495223, 10.688289], [3.729253, -1.233151, 9.016727], [8.184509, 4.724247, 9.018106], [5.226471, 0.736095, 9.016538], [4.719053, 4.254109, 9.016925], [1.763752, 0.262626, 9.015323], [5.448771, -0.995259, 7.240367], [7.45747, -2.473811, 7.345698], [4.496095, 5.984294, 7.238804], [6.452494, 4.503098, 7.239891], [3.49353, 0.486364, 7.239546], [4.685887, 4.181498, 5.558189], [1.689539, 0.297731, 5.558451], [3.730213, -1.230851, 5.389892], [8.255159, 4.69406, 5.559846], [5.258585, 0.809045, 5.559375]]}, "relaxed_by_dft_angstrom": {"symbols": ["Co", "Co", "Co", "Co", "Co", "Co", "Co", "Co", "Co", "Co", "Co", "Co", "Co", "Co", "Co", "Co", "Co", "Co", "Co", "Co", "Co", "Co", "Co", "Co", "Co", "Co", "Co", "Co", "Co", "Co", "Co", "Co", "Co", "Co", "Co", "Co", "Co", "Co", "Co", "Co", "Co", "Co", "Co", "Co", "Co", "Co", "Co", "Co", "Co", "Co", "Co", "Co", "Co", "Co", "Co", "Co", "Co", "Co", "Co", "Co", "Co", "Co", "Co", "Co", "Co", "Co", "Co", "Co", "Co", "Co", "Co", "Co", "Co", "Co", "Co", "Co", "Co", "Co", "Co", "Co", "Co", "Co", "Co", "Co", "Co", "Co", "Co", "Co", "Co", "Co", "Co", "Co", "Co", "Co", "Co", "Co", "Co", "Co", "Co", "Co"], "cell": [[7.453895, -2.484632, 0.0], [2.484632, 7.453895, 0.0], [0.041411, -0.082821, 18.012229]], "positions": [[7.574829, 2.418711, 14.557733], [2.432145, 2.408647, 14.555177], [2.541164, 4.8124, 14.54188], [4.997622, 2.438359, 14.390403], [7.501468, 0.018266, 14.568661], [8.760157, 3.667073, 16.238679], [3.775393, 3.638, 16.252567], [6.242209, 1.196888, 16.241998], [1.262055, 1.164891, 16.256473], [1.288668, 3.663792, 16.35432], [2.48478, 7.466717, 0.010639], [7.432556, 0.006865, 0.010212], [7.447611, 2.520779, 0.010316], [2.496038, 2.474037, 0.010935], [2.510206, 4.99364, 0.011153], [1.222444, 1.245851, 1.785334], [1.245297, 3.739597, 1.678866], [8.720533, 3.748169, 1.787261], [3.738557, 3.717602, 1.785328], [6.205424, 1.27712, 1.787202], [2.399749, 2.491655, 3.476951], [2.492056, 4.89271, 3.477289], [2.486952, 7.46588, 3.64385], [7.45224, 0.099365, 3.477366], [7.544876, 2.500732, 3.477572], [2.786984, 5.782823, 12.481741], [7.147217, -0.809918, 12.484297], [6.650999, 2.804309, 12.497594], [8.710272, 1.224636, 12.649071], [3.307243, 2.195138, 12.470813], [6.981502, 1.012804, 10.800795], [1.482753, 2.0117, 10.786907], [8.463848, 2.965188, 10.797476], [2.965526, 3.969527, 10.783001], [7.465246, -2.477787, 10.685154], [8.699212, 1.249433, 9.016606], [3.215365, 2.22967, 9.017033], [2.750897, 5.702629, 9.016929], [7.196454, -0.715217, 9.016311], [6.736006, 2.75362, 9.016092], [2.965117, 3.972084, 7.241911], [4.973826, 2.494118, 7.348379], [6.981194, 1.015268, 7.239984], [1.482923, 2.017292, 7.241917], [8.464552, 2.970443, 7.240043], [7.152775, -0.802818, 5.550295], [6.644372, 2.799658, 5.549956], [8.699845, 1.251672, 5.383395], [3.301175, 2.189917, 5.549879], [2.793218, 5.792469, 5.549673], [2.605566, -0.06592, 14.557733], [7.401409, 4.893279, 14.555177], [5.025795, -0.156864, 14.54188], [2.51299, 7.407622, 14.390403], [5.016837, 4.987529, 14.568661], [3.790894, 1.182442, 16.238679], [6.260024, -1.331263, 16.252567], [3.757577, 6.166151, 16.241998], [6.231318, 3.649522, 16.256473], [6.257931, 6.148423, 16.35432], [4.969412, 2.497453, 0.010639], [4.947925, 4.976129, 0.010212], [2.478348, 0.036147, 0.010316], [7.465301, 4.958669, 0.010935], [4.994838, 0.024376, 0.011153], [6.191707, 3.730483, 1.785334], [6.21456, 6.224229, 1.678866], [3.751269, 1.263538, 1.787261], [6.223189, -1.251661, 1.785328], [3.720792, 6.246383, 1.787202], [7.369012, 4.976286, 3.476951], [4.976688, -0.076554, 3.477289], [4.971583, 2.496616, 3.64385], [4.967609, 5.068629, 3.477366], [2.575613, 0.016101, 3.477572], [5.271616, 0.813559, 12.481741], [4.662586, 4.159346, 12.484297], [1.681735, 0.319677, 12.497594], [3.741009, -1.259995, 12.649071], [8.276506, 4.679769, 12.470813], [4.49687, 5.982068, 10.800795], [6.452016, 4.496331, 10.786907], [3.494584, 0.480557, 10.797476], [5.450158, -0.999736, 10.783001], [4.980614, 2.491477, 10.685154], [3.729948, -1.235199, 9.016606], [8.184628, 4.714302, 9.017033], [5.235528, 0.733366, 9.016929], [4.711823, 4.254047, 9.016311], [1.766742, 0.268989, 9.016092], [5.449749, -0.99718, 7.241911], [7.458458, -2.475146, 7.348379], [4.496562, 5.984532, 7.239984], [6.452186, 4.501924, 7.241917], [3.495288, 0.485811, 7.240043], [4.668143, 4.166445, 5.550295], [1.675108, 0.315026, 5.549956], [3.730581, -1.232959, 5.383395], [8.270438, 4.674549, 5.549879], [5.27785, 0.823206, 5.549673]]}}, {"cell": "Σ5(100) twist boundary with one Ag", "site": "in place of one Co, with the grains slid, 12 neighbours at 2.61–2.65 Å and the next at 3.42", "energy_from_the_grain_eV": -0.781, "dft_version": "0.2.0", "k_mesh": [4, 4, 2], "energy_eV": -515617.25421339687, "stress_GPa": [[1.1712, -0.0034, 0.049], [-0.0034, 1.1789, -0.0974], [0.049, -0.0974, -0.2985]], "total_site_moment_bohr_magnetons": 193.37, "start_made_by": "relaxation in the learned potential PET-OMat", "start_angstrom": {"symbols": ["Co", "Co", "Co", "Co", "Co", "Co", "Co", "Co", "Co", "Co", "Co", "Co", "Co", "Co", "Co", "Co", "Co", "Co", "Co", "Co", "Co", "Co", "Co", "Co", "Co", "Co", "Co", "Co", "Co", "Co", "Co", "Co", "Co", "Co", "Co", "Co", "Co", "Co", "Co", "Co", "Co", "Co", "Co", "Co", "Co", "Co", "Co", "Co", "Co", "Co", "Co", "Co", "Co", "Co", "Co", "Co", "Co", "Co", "Co", "Co", "Co", "Co", "Co", "Co", "Co", "Co", "Co", "Co", "Co", "Co", "Co", "Co", "Co", "Co", "Co", "Co", "Co", "Co", "Co", "Co", "Co", "Co", "Co", "Co", "Co", "Co", "Co", "Co", "Co", "Co", "Co", "Co", "Co", "Co", "Co", "Co", "Co", "Co", "Co", "Ag"], "cell": [[7.453895, -2.484632, 0.0], [2.484632, 7.453895, 0.0], [0.041411, -0.082821, 18.012229]], "positions": [[7.029909, 2.107946, 14.543323], [1.993249, 2.18015, 14.394247], [2.04837, 4.696337, 14.579339], [4.575264, 2.175346, 14.564824], [6.920835, -0.292583, 14.558582], [8.22825, 3.433317, 16.241685], [3.251486, 3.400149, 16.257619], [5.763361, 0.935208, 16.351681], [0.80781, 0.940529, 16.241426], [0.793345, 3.392036, 16.252182], [1.981646, 7.238138, -0.00322], [6.962368, -0.240928, 0.010116], [6.975831, 2.270895, 0.010312], [1.984999, 2.244299, 0.002857], [1.980405, 4.72739, -0.005567], [0.764555, 1.009421, 1.769294], [0.765943, 3.472269, 1.767158], [8.203112, 3.510221, 1.768532], [3.21371, 3.492638, 1.76614], [5.719242, 1.008998, 1.704341], [1.967518, 2.244473, 3.62608], [2.016374, 4.760228, 3.473047], [2.039181, 7.198667, 3.470855], [6.937189, -0.25085, 3.429912], [7.020726, 2.240969, 3.427887], [3.255312, 5.966422, 12.666234], [7.745635, -0.531166, 12.481166], [7.227252, 3.057592, 12.489905], [9.15967, 1.440391, 12.493388], [3.700294, 2.521092, 12.513186], [7.436493, 1.242228, 10.801437], [1.999569, 2.246948, 10.707524], [8.974116, 3.249046, 10.824641], [3.475292, 4.252438, 10.811618], [7.963296, -2.251693, 10.817912], [9.191288, 1.526715, 9.039726], [3.743297, 2.497832, 9.041082], [3.242301, 5.973998, 9.042033], [7.690856, -0.493418, 9.044215], [7.222567, 2.992385, 9.04403], [3.45325, 4.262233, 7.262868], [5.474321, 2.767649, 7.312142], [7.479623, 1.255377, 7.311232], [1.992842, 2.25001, 7.369163], [8.976002, 3.275816, 7.26098], [7.82301, -0.594855, 5.53448], [7.297264, 3.149443, 5.530408], [9.112201, 1.464107, 5.55977], [3.61148, 2.582277, 5.52747], [3.251936, 5.993845, 5.382001], [2.060409, -0.375059, 14.544999], [6.962705, 4.664657, 14.393945], [4.532802, -0.271294, 14.577531], [2.088447, 7.145596, 14.566515], [4.438599, 4.676003, 14.560117], [3.262045, 0.950152, 16.242077], [5.734258, -1.565641, 16.258009], [3.278991, 5.904528, 16.346503], [5.77875, 3.421795, 16.241495], [5.766, 5.878227, 16.251945], [4.464973, 2.264774, 0.009376], [4.476618, 4.724167, -0.002343], [2.010859, -0.214768, -0.002077], [6.954085, 4.728866, 0.002854], [4.469288, -0.242892, 0.006924], [5.737805, 3.512532, 1.769609], [5.717645, 5.961544, 1.766641], [3.215601, 1.030365, 1.769151], [5.694552, -1.494976, 1.765659], [3.234354, 5.97823, 1.673322], [6.937823, 4.729311, 3.625467], [4.444734, -0.242389, 3.425418], [4.488719, 2.287909, 3.423478], [4.418977, 4.777575, 3.476803], [1.995257, -0.278012, 3.475767], [5.739872, 0.998298, 12.660115], [5.26117, 4.43608, 12.481695], [2.261241, 0.573136, 12.491244], [4.193707, -1.044438, 12.491951], [8.669908, 5.007238, 12.513731], [4.951044, 6.213969, 10.810705], [6.96899, 4.731468, 10.707131], [4.004146, 0.767174, 10.815684], [5.957617, -0.717484, 10.802887], [5.480808, 2.718599, 10.808466], [4.21908, -0.970665, 9.043793], [8.725738, 4.979708, 9.037883], [5.727165, 1.004889, 9.034221], [5.192993, 4.478633, 9.040555], [2.249991, 0.494401, 9.040781], [5.966564, -0.75305, 7.311964], [7.9874, -2.24839, 7.263159], [4.948384, 6.195375, 7.262465], [6.9619, 4.73532, 7.368905], [3.96048, 0.761599, 7.309529], [5.244626, 4.386481, 5.558929], [2.312028, 0.570136, 5.557252], [4.128083, -1.115165, 5.532702], [8.675206, 5.054972, 5.553184], [5.737907, 1.024206, 5.341733]]}, "relaxed_by_dft_angstrom": {"symbols": ["Co", "Co", "Co", "Co", "Co", "Co", "Co", "Co", "Co", "Co", "Co", "Co", "Co", "Co", "Co", "Co", "Co", "Co", "Co", "Co", "Co", "Co", "Co", "Co", "Co", "Co", "Co", "Co", "Co", "Co", "Co", "Co", "Co", "Co", "Co", "Co", "Co", "Co", "Co", "Co", "Co", "Co", "Co", "Co", "Co", "Co", "Co", "Co", "Co", "Co", "Co", "Co", "Co", "Co", "Co", "Co", "Co", "Co", "Co", "Co", "Co", "Co", "Co", "Co", "Co", "Co", "Co", "Co", "Co", "Co", "Co", "Co", "Co", "Co", "Co", "Co", "Co", "Co", "Co", "Co", "Co", "Co", "Co", "Co", "Co", "Co", "Co", "Co", "Co", "Co", "Co", "Co", "Co", "Co", "Co", "Co", "Co", "Co", "Co", "Ag"], "cell": [[7.453895, -2.484632, 0.0], [2.484632, 7.453895, 0.0], [0.041411, -0.082821, 18.012229]], "positions": [[7.014685, 2.089292, 14.550254], [2.01469, 2.192093, 14.394402], [2.036486, 4.740358, 14.576816], [4.59255, 2.178427, 14.566689], [6.909059, -0.317311, 14.563396], [8.230996, 3.438964, 16.241725], [3.252028, 3.4069, 16.254122], [5.762018, 0.937673, 16.353111], [0.810047, 0.941549, 16.239574], [0.794068, 3.396072, 16.252645], [1.986714, 7.247024, -0.002226], [6.967453, -0.249214, 0.009252], [6.981142, 2.265448, 0.009987], [1.989962, 2.256719, 0.002768], [1.969452, 4.739566, -0.002688], [0.771386, 1.012213, 1.76709], [0.769442, 3.478166, 1.763897], [8.204948, 3.521258, 1.76891], [3.211066, 3.499947, 1.767897], [5.71817, 1.013955, 1.686648], [1.990918, 2.252951, 3.626739], [1.994276, 4.81064, 3.477776], [2.063056, 7.223175, 3.476789], [6.925714, -0.255844, 3.414075], [6.986952, 2.217775, 3.415758], [3.244036, 5.949368, 12.667282], [7.776923, -0.536206, 12.481433], [7.255629, 3.047418, 12.490071], [9.13532, 1.431453, 12.496946], [3.673025, 2.549834, 12.507869], [7.436551, 1.236082, 10.796977], [1.9986, 2.243969, 10.708698], [8.969683, 3.247391, 10.821924], [3.472041, 4.248184, 10.811035], [7.965301, -2.252499, 10.817101], [9.189188, 1.52153, 9.044805], [3.742649, 2.508093, 9.043392], [3.233543, 5.969565, 9.036709], [7.699228, -0.506668, 9.045096], [7.22661, 2.980141, 9.044666], [3.458718, 4.257451, 7.263835], [5.475864, 2.755305, 7.303382], [7.471673, 1.245795, 7.30361], [1.991656, 2.245372, 7.366581], [8.97363, 3.262433, 7.263033], [7.827913, -0.589687, 5.536543], [7.309569, 3.113397, 5.538972], [9.107635, 1.448414, 5.561554], [3.608679, 2.594931, 5.538988], [3.236586, 5.977319, 5.383819], [2.044856, -0.392522, 14.550828], [6.984087, 4.67642, 14.394398], [4.520574, -0.226366, 14.576256], [2.105105, 7.147391, 14.567376], [4.427072, 4.652538, 14.563782], [3.263731, 0.955389, 16.243242], [5.735514, -1.560251, 16.255785], [3.277605, 5.906944, 16.346492], [5.780373, 3.42423, 16.240888], [5.765409, 5.881775, 16.251103], [4.46895, 2.277462, 0.008794], [4.480463, 4.719528, -0.001635], [2.012345, -0.221575, -0.000923], [6.959008, 4.741208, 0.002797], [4.454456, -0.232231, 0.00832], [5.738872, 3.517888, 1.764943], [5.717122, 5.96067, 1.766661], [3.214787, 1.035109, 1.765982], [5.697048, -1.490633, 1.764775], [3.233619, 5.983296, 1.674066], [6.959888, 4.737193, 3.626894], [4.448187, -0.193988, 3.416812], [4.514424, 2.28323, 3.418103], [4.406319, 4.743534, 3.475489], [1.987805, -0.300511, 3.474757], [5.728805, 0.980405, 12.661083], [5.292151, 4.429765, 12.482301], [2.289758, 0.562367, 12.490863], [4.169555, -1.053735, 12.495763], [8.643124, 5.037957, 12.508827], [4.953427, 6.207334, 10.806066], [6.967693, 4.72847, 10.708712], [4.002335, 0.764383, 10.812908], [5.954976, -0.719442, 10.801787], [5.482542, 2.714832, 10.808307], [4.212485, -0.975408, 9.044209], [8.723966, 4.985169, 9.044049], [5.718134, 1.000076, 9.035465], [5.202353, 4.469916, 9.045898], [2.250114, 0.483759, 9.0456], [5.963347, -0.750538, 7.302665], [7.980075, -2.251711, 7.265072], [4.949474, 6.19541, 7.26567], [6.960872, 4.729919, 7.367103], [3.966244, 0.758524, 7.302553], [5.273798, 4.391915, 5.561345], [2.330694, 0.558899, 5.563013], [4.12659, -1.10534, 5.537684], [8.647638, 5.06659, 5.563575], [5.718887, 1.004238, 5.354882]]}}], "run_times": ["r²SCAN equation of state in the DFT code (1 atoms): 20 s on 16 vCPUs (Intel Xeon).", "vibrations with the learned potential PET-OMat (108 atoms): 93 s on 16 vCPUs (AMD EPYC).", "search for sites, and vibrations, with the learned potential PET-OMat, 4 runs (88 to 108 atoms): 93 to 195 s each on 16 vCPUs (AMD EPYC).", "r²SCAN relaxation, 2 runs (108 atoms): 507 to 1,122 s each on 16 vCPUs (AMD EPYC).", "search for the boundary's structure with the learned potential PET-OMat, 3 runs (88 to 100 atoms): 51 to 63 s each on 16 vCPUs (AMD EPYC).", "r²SCAN relaxation, 7 runs (88 to 100 atoms): 666 to 6,416 s each on 60 vCPUs (AMD EPYC, Intel Xeon)."]}